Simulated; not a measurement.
{"series": "the passivants of one O vacancy (at O88, a vacancy of O) in a stack of amorphous HfO₂ on amorphous Al₂O₃, by the passivant", "what_changes": "the passivant", "about": "These values are gathered from the members' own records, and the series may have further members that aren't given here. A pair of members is compared in the methods that have both. The methods disagree on it if two put it in opposite orders, each by more than any stated margin, and it's otherwise too close to tell if one is within that margin. Signs are counted likewise. A percentage is null where the mean size is within the margin. Agreement between methods doesn't show that they're right.", "quantities": [{"quantity": "the binding energy against the free atoms or radicals, in eV, with the Fermi level at mid-gap in amorphous HfO₂", "methods_and_checks": ["Plane-wave PAW DFT, with waves that fade out about a cutoff of 510 eV and end at 561, the one k-point (¼, ¼, ¼) and 0.01 eV of Gaussian smearing. The meta-GGA r²SCAN and the screened hybrid HSE06 each relaxed all the atoms, at a fixed lattice. The learned potential PET-MAD proposed the forms. Each defect is in its lowest held charge, and a group such as OH is whole unless a note says otherwise. A layer's band edges are calculated apart, in the same functional on a k-mesh, and lined up by the potential at its inner atoms. They are the bulk material's, and lack a thin layer's confinement, though a monolayer's are those of the lone sheet. A crystal's have r²SCAN's shift from spin–orbit coupling, which nothing else has, and a glass's lie in the tails of its bands. Against 10 measured activation energies of H₂'s reaction with dangling bonds and of the H's loss, with zero-point terms, HSE06 was 0.35 eV off on average (16% of their size). That missed our marks, but beat predicting no change between like cases. The others' mean misses were: HISS 0.36 eV (17%), r²SCAN 0.39 eV (18%). At the Si and Ge of a channel, its barriers counted from H₂ in the gas were on average 0.33 eV too low (21%), and its energies to free an H atom 0.48 eV too high (18%). Some of the measured barriers count from H₂ dissolved in the oxide, which could move that first error by 0.1 eV (6%) either way. Those are all in Si, SiGe, SiC or SiO₂, and no other material's, passivant's or step's energy was checked. r²SCAN's anharmonic X–H stretches were on average 2.6% from 12 measured ones, some of them on free surfaces. That failed our check, as it did no better between like cases than predicting no change. Against 10 measured levels of dangling bonds at Si and SiC under SiO₂, HSE06 was 0.58 eV off on average (28% of the gap). That failed our check, as it did no better between like cases than predicting no change. On Si its +1/0 levels were on average 0.31 eV too low (28%), and its 0/−1 levels 0.13 eV too high (12%). On SiC those of a C adatom over a second-layer C, which may not be the measured centre, were 2.01 eV too high (62%). Against 46 measured levels of main-group defects in bulk crystals, placed in the middle of such stacks' channels, HSE06 gave a value for 43, and was 0.13 eV off on average (7% of the gap). That missed our marks, but beat predicting no change between like cases. Against 24 measured levels of transition metals placed likewise, HSE06 was 0.18 eV off on average (13% of the gap). That passed our check. Against 9 measured levels in insulators, which are less surely assigned, HSE06 gave a value for 7, and was 0.54 eV off on average (8% of the insulator's calculated gap), mostly too low. That missed our marks, but beat predicting no change between like cases. Against 36 measured valence offsets at insulators, HSE06 was 0.73 eV off on average (36% of their size), mostly too low. That missed our marks, but beat predicting no change between like cases. HSE06's isotropic hyperfine couplings were a median of 22% from 9 measured ones. That missed our marks, but beat predicting no change between like cases. For amorphous HfO₂ on amorphous Al₂O₃, the HSE06 barrier for electrons from amorphous HfO₂ into amorphous Al₂O₃, as a mean over its interfaces, is 0.35 eV (126%) under the difference of their measured barriers on Si, and has the opposite sign, so which side's band edge is the higher is probably wrong here."], "members": [{"member": "2 F", "note": "At mid-gap HSE06 has the charge +2 when bare, and 0 with the passivant. Bare: In charge +1 the atoms ended in different forms in HSE06 and r²SCAN, so part of their difference is one of structure. With the passivant: In charge 0 the atoms ended in different forms in HSE06 and r²SCAN, so part of their difference is one of structure. ", "HSE06": 9.07, "HISS": 9.07, "r²SCAN": 10.21}, {"member": "2 H", "note": "At mid-gap HSE06 has the charge +2 when bare, and +4 with the passivant. In HSE06's charge +4 the passivant has left the vacancy's neighbours, and bonds only to O244 and O118. That charge's energies and levels are those of the open vacancy with the passivant beside it. In HSE06's charge +3 the passivant has left the vacancy's neighbours, and bonds only to O228 and O82. That charge's energies and levels are those of the open vacancy with the passivant beside it. Bare: In charge +1 the atoms ended in different forms in HSE06 and r²SCAN, so part of their difference is one of structure. With the passivant: In HSE06 these atoms have left their sites in the clean stack, by up to 1.7 Å: in charge +4, +3, +2, +1 and 0, Al131. The energies and levels of such a charge include that rearrangement. With the passivant: In charge +2 the atoms ended in different forms in HSE06 and r²SCAN, so part of their difference is one of structure. With the passivant: In HSE06's charge +3 the stack has rebonded well beyond the defect, and an atom over 5 Å away has moved by over 1 Å. Its energy and levels include that rearrangement.", "HSE06": 5.15, "HISS": 5.46, "r²SCAN": 4.74}, {"member": "Cl", "note": "At mid-gap HSE06 has the charge +2 when bare, and +1 with the passivant. In HSE06's charge +3 the passivant has left the vacancy's neighbours, and bonds only to O82. That charge's energies and levels are those of the open vacancy with the passivant beside it. Bare: In charge +1 the atoms ended in different forms in HSE06 and r²SCAN, so part of their difference is one of structure. With the passivant: In HSE06 these atoms have left their sites in the clean stack, by up to 2.4 Å: in charge +3, Al131; in charge +2 and +1, Cl251, O82 and Al131. The energies and levels of such a charge include that rearrangement. ", "HSE06": 2.45, "r²SCAN": 2.94}, {"member": "F", "note": "At mid-gap HSE06 has the charge +2 when bare, and +1 with the passivant. Bare: In charge +1 the atoms ended in different forms in HSE06 and r²SCAN, so part of their difference is one of structure. ", "HSE06": 4.87, "HISS": 4.83, "r²SCAN": 5.43}, {"member": "H", "note": "At mid-gap HSE06 has the charge +2 when bare, and +3 with the passivant. In HSE06's charge +3 the passivant has left the vacancy's neighbours, and bonds only to O82. That charge's energies and levels are those of the open vacancy with the passivant beside it. In HSE06's charge +2 the passivant has left the vacancy's neighbours, and bonds only to O82. That charge's energies and levels are those of the open vacancy with the passivant beside it. Bare: In charge +1 the atoms ended in different forms in HSE06 and r²SCAN, so part of their difference is one of structure. With the passivant: In charge +3 the atoms ended in different forms in HSE06 and r²SCAN, so part of their difference is one of structure.", "HSE06": 2.82, "HISS": 3.01, "r²SCAN": 2.61}, {"member": "N", "note": "At mid-gap HSE06 has the charge +2 when bare, and −1 with the passivant. In HSE06's charge +5 the passivated vacancy has moved or spread, by the test that the bare one has. Such a charge's energies and levels include that rearrangement. Bare: In charge +1 the atoms ended in different forms in HSE06 and r²SCAN, so part of their difference is one of structure. With the passivant: In HSE06 these atoms have left their sites in the clean stack, by up to 2.4 Å: in charge +5, N251, Al131 and O244; in charge +4, +3, +2 and +1, N251 and Al131; in charge 0, Al131; in charge −1, Hf13 and Al131. The energies and levels of such a charge include that rearrangement. ", "HSE06": 3.15, "HISS": 2.33, "r²SCAN": 4.04}, {"member": "NH", "note": "At mid-gap HSE06 has the charge +2 when bare, and 0 with the passivant. In HSE06's charge +6 the group has come apart, as H252 has left it. In HSE06's charge +6 the passivant has left the vacancy's neighbours, and bonds only to O83 and O82. The vacancy has itself moved or spread, so that charge's energies and levels include a rearrangement, which the bare defect's may lack. In HSE06's charge +5 the group has come apart, as H252 has left it. In HSE06's charge +5 the passivant has left the vacancy's neighbours, and bonds only to O83 and O82. The vacancy has itself moved or spread, so that charge's energies and levels include a rearrangement, which the bare defect's may lack. In HSE06's charge −2 the group has come apart, as H252 has left it. Bare: In charge +1 the atoms ended in different forms in HSE06 and r²SCAN, so part of their difference is one of structure. With the passivant: In HSE06 these atoms have left their sites in the clean stack, by up to 2.4 Å: in charge +6 and +5, O83 and Al131; in charge +4, +3 and +2, N251 and Al131; in charge +1, 0, −1 and −2, Al131. The energies and levels of such a charge include that rearrangement. With the passivant: In HSE06's charge +6 and +5 the stack has rebonded well beyond the defect, and an atom over 5 Å away has moved by over 1 Å. Its energy and levels include that rearrangement. ", "HSE06": 3.15, "HISS": 2.66, "r²SCAN": 3.89}, {"member": "S", "note": "At mid-gap HSE06 has the charge +2 when bare, and 0 with the passivant. In HSE06's charge +6 the passivant has left the vacancy's neighbours, and bonds only to O226, O41 and O118. That charge's energies and levels are those of the open vacancy with the passivant beside it. In HSE06's charge +5 the passivant has left the vacancy's neighbours, and bonds only to O41 and O118. That charge's energies and levels are those of the open vacancy with the passivant beside it. In HSE06's charge +4 the passivant has left the vacancy's neighbours, and bonds only to O41 and O118. That charge's energies and levels are those of the open vacancy with the passivant beside it. Bare: In charge +1 the atoms ended in different forms in HSE06 and r²SCAN, so part of their difference is one of structure. With the passivant: In HSE06 these atoms have left their sites in the clean stack, by up to 2.0 Å: in charge +6, O50, O82 and Al131; in charge +5, +4, +3, +2 and +1, O82 and Al131; in charge 0, Al124, Al131 and Al158. The energies and levels of such a charge include that rearrangement. With the passivant: In HSE06's charge 0 the stack has rebonded well beyond the defect, and an atom over 5 Å away has moved by over 1 Å. Its energy and levels include that rearrangement. ", "HISS": 2.0}]}, {"quantity": "the energy that passivation takes up, in eV, with atoms exchanged with their elements and the Fermi level at mid-gap in amorphous HfO₂"}, {"quantity": "the level +4/+3 with the passivant, in eV over the valence edge of amorphous HfO₂", "methods_and_checks": ["Plane-wave PAW DFT, with waves that fade out about a cutoff of 510 eV and end at 561, the one k-point (¼, ¼, ¼) and 0.01 eV of Gaussian smearing. The meta-GGA r²SCAN and the screened hybrid HSE06 each relaxed all the atoms, at a fixed lattice. The learned potential PET-MAD proposed the forms. Each defect is in its lowest held charge, and a group such as OH is whole unless a note says otherwise. A layer's band edges are calculated apart, in the same functional on a k-mesh, and lined up by the potential at its inner atoms. They are the bulk material's, and lack a thin layer's confinement, though a monolayer's are those of the lone sheet. A crystal's have r²SCAN's shift from spin–orbit coupling, which nothing else has, and a glass's lie in the tails of its bands. Against 10 measured activation energies of H₂'s reaction with dangling bonds and of the H's loss, with zero-point terms, HSE06 was 0.35 eV off on average (16% of their size). That missed our marks, but beat predicting no change between like cases. The others' mean misses were: HISS 0.36 eV (17%), r²SCAN 0.39 eV (18%). At the Si and Ge of a channel, its barriers counted from H₂ in the gas were on average 0.33 eV too low (21%), and its energies to free an H atom 0.48 eV too high (18%). Some of the measured barriers count from H₂ dissolved in the oxide, which could move that first error by 0.1 eV (6%) either way. Those are all in Si, SiGe, SiC or SiO₂, and no other material's, passivant's or step's energy was checked. r²SCAN's anharmonic X–H stretches were on average 2.6% from 12 measured ones, some of them on free surfaces. That failed our check, as it did no better between like cases than predicting no change. Against 10 measured levels of dangling bonds at Si and SiC under SiO₂, HSE06 was 0.58 eV off on average (28% of the gap). That failed our check, as it did no better between like cases than predicting no change. On Si its +1/0 levels were on average 0.31 eV too low (28%), and its 0/−1 levels 0.13 eV too high (12%). On SiC those of a C adatom over a second-layer C, which may not be the measured centre, were 2.01 eV too high (62%). Against 46 measured levels of main-group defects in bulk crystals, placed in the middle of such stacks' channels, HSE06 gave a value for 43, and was 0.13 eV off on average (7% of the gap). That missed our marks, but beat predicting no change between like cases. Against 24 measured levels of transition metals placed likewise, HSE06 was 0.18 eV off on average (13% of the gap). That passed our check. Against 9 measured levels in insulators, which are less surely assigned, HSE06 gave a value for 7, and was 0.54 eV off on average (8% of the insulator's calculated gap), mostly too low. That missed our marks, but beat predicting no change between like cases. Against 36 measured valence offsets at insulators, HSE06 was 0.73 eV off on average (36% of their size), mostly too low. That missed our marks, but beat predicting no change between like cases. HSE06's isotropic hyperfine couplings were a median of 22% from 9 measured ones. That missed our marks, but beat predicting no change between like cases. For amorphous HfO₂ on amorphous Al₂O₃, the HSE06 barrier for electrons from amorphous HfO₂ into amorphous Al₂O₃, as a mean over its interfaces, is 0.35 eV (126%) under the difference of their measured barriers on Si, and has the opposite sign, so which side's band edge is the higher is probably wrong here."], "members": [{"member": "2 H", "note": "In HSE06 these two charges are never the lowest together. In HSE06's charge +4 the passivant has left the vacancy's neighbours, and bonds only to O244 and O118. That charge's energies and levels are those of the open vacancy with the passivant beside it. In HSE06's charge +3 the passivant has left the vacancy's neighbours, and bonds only to O228 and O82. That charge's energies and levels are those of the open vacancy with the passivant beside it. Bare: In charge +1 the atoms ended in different forms in HSE06 and r²SCAN, so part of their difference is one of structure. With the passivant: In HSE06 these atoms have left their sites in the clean stack, by up to 1.7 Å: in charge +4, +3, +2, +1 and 0, Al131. The energies and levels of such a charge include that rearrangement. With the passivant: In charge +2 the atoms ended in different forms in HSE06 and r²SCAN, so part of their difference is one of structure. With the passivant: In HSE06's charge +3 the stack has rebonded well beyond the defect, and an atom over 5 Å away has moved by over 1 Å. Its energy and levels include that rearrangement.", "HSE06": 4.91, "HISS": 5.46, "TASK": 4.94, "r²SCAN": 4.1}, {"member": "2 N in place of 2 O beside it", "note": "In HSE06 these two charges are never the lowest together. Bare: In charge +1 the atoms ended in different forms in HSE06 and r²SCAN, so part of their difference is one of structure. With the passivant: In HSE06's charge −2 a neighbouring N has moved into the vacant site and left its own, which makes another defect. So a level between such a charge and another joins two different defects. With the passivant: In HSE06 these atoms have left their sites in the clean stack, by up to 2.1 Å: in charge +6, +5, +4, +3, +2, +1 and 0, Al131; in charge −2, N251. The energies and levels of such a charge include that rearrangement. With the passivant: In HSE06's charge +6 and +5 the stack has rebonded well beyond the defect, and an atom over 5 Å away has moved by over 1 Å. Its energy and levels include that rearrangement. With the passivant: In HSE06 the far atoms' potential fits the model of charge +6 poorly, so its correction is less sure. ", "HSE06": 1.57, "HISS": 2.21, "TASK": -0.08, "r²SCAN": 0.6}, {"member": "N", "note": "In HSE06 these two charges are never the lowest together. In HSE06's charge +5 the passivated vacancy has moved or spread, by the test that the bare one has. Such a charge's energies and levels include that rearrangement. Bare: In charge +1 the atoms ended in different forms in HSE06 and r²SCAN, so part of their difference is one of structure. With the passivant: In HSE06 these atoms have left their sites in the clean stack, by up to 2.4 Å: in charge +5, N251, Al131 and O244; in charge +4, +3, +2 and +1, N251 and Al131; in charge 0, Al131; in charge −1, Hf13 and Al131. The energies and levels of such a charge include that rearrangement. ", "HSE06": 2.4, "HISS": 2.9, "r²SCAN": 1.57}, {"member": "NH", "note": "In HSE06 these two charges are never the lowest together. In HSE06's charge +6 the group has come apart, as H252 has left it. In HSE06's charge +6 the passivant has left the vacancy's neighbours, and bonds only to O83 and O82. The vacancy has itself moved or spread, so that charge's energies and levels include a rearrangement, which the bare defect's may lack. In HSE06's charge +5 the group has come apart, as H252 has left it. In HSE06's charge +5 the passivant has left the vacancy's neighbours, and bonds only to O83 and O82. The vacancy has itself moved or spread, so that charge's energies and levels include a rearrangement, which the bare defect's may lack. In HSE06's charge −2 the group has come apart, as H252 has left it. Bare: In charge +1 the atoms ended in different forms in HSE06 and r²SCAN, so part of their difference is one of structure. With the passivant: In HSE06 these atoms have left their sites in the clean stack, by up to 2.4 Å: in charge +6 and +5, O83 and Al131; in charge +4, +3 and +2, N251 and Al131; in charge +1, 0, −1 and −2, Al131. The energies and levels of such a charge include that rearrangement. With the passivant: In HSE06's charge +6 and +5 the stack has rebonded well beyond the defect, and an atom over 5 Å away has moved by over 1 Å. Its energy and levels include that rearrangement. ", "HSE06": 2.0, "r²SCAN": 0.96}, {"member": "S", "note": "In HSE06 these two charges are never the lowest together. In HSE06's charge +6 the passivant has left the vacancy's neighbours, and bonds only to O226, O41 and O118. That charge's energies and levels are those of the open vacancy with the passivant beside it. In HSE06's charge +5 the passivant has left the vacancy's neighbours, and bonds only to O41 and O118. That charge's energies and levels are those of the open vacancy with the passivant beside it. In HSE06's charge +4 the passivant has left the vacancy's neighbours, and bonds only to O41 and O118. That charge's energies and levels are those of the open vacancy with the passivant beside it. Bare: In charge +1 the atoms ended in different forms in HSE06 and r²SCAN, so part of their difference is one of structure. With the passivant: In HSE06 these atoms have left their sites in the clean stack, by up to 2.0 Å: in charge +6, O50, O82 and Al131; in charge +5, +4, +3, +2 and +1, O82 and Al131; in charge 0, Al124, Al131 and Al158. The energies and levels of such a charge include that rearrangement. With the passivant: In HSE06's charge 0 the stack has rebonded well beyond the defect, and an atom over 5 Å away has moved by over 1 Å. Its energy and levels include that rearrangement. ", "HSE06": 2.84, "HISS": 3.35, "TASK": 1.92, "r²SCAN": 1.78}]}, {"quantity": "the level +4/+2 with the passivant, in eV over the valence edge of amorphous HfO₂", "methods_and_checks": ["Plane-wave PAW DFT, with waves that fade out about a cutoff of 510 eV and end at 561, the one k-point (¼, ¼, ¼) and 0.01 eV of Gaussian smearing. The meta-GGA r²SCAN and the screened hybrid HSE06 each relaxed all the atoms, at a fixed lattice. The learned potential PET-MAD proposed the forms. Each defect is in its lowest held charge, and a group such as OH is whole unless a note says otherwise. A layer's band edges are calculated apart, in the same functional on a k-mesh, and lined up by the potential at its inner atoms. They are the bulk material's, and lack a thin layer's confinement, though a monolayer's are those of the lone sheet. A crystal's have r²SCAN's shift from spin–orbit coupling, which nothing else has, and a glass's lie in the tails of its bands. Against 10 measured activation energies of H₂'s reaction with dangling bonds and of the H's loss, with zero-point terms, HSE06 was 0.35 eV off on average (16% of their size). That missed our marks, but beat predicting no change between like cases. The others' mean misses were: HISS 0.36 eV (17%), r²SCAN 0.39 eV (18%). At the Si and Ge of a channel, its barriers counted from H₂ in the gas were on average 0.33 eV too low (21%), and its energies to free an H atom 0.48 eV too high (18%). Some of the measured barriers count from H₂ dissolved in the oxide, which could move that first error by 0.1 eV (6%) either way. Those are all in Si, SiGe, SiC or SiO₂, and no other material's, passivant's or step's energy was checked. r²SCAN's anharmonic X–H stretches were on average 2.6% from 12 measured ones, some of them on free surfaces. That failed our check, as it did no better between like cases than predicting no change. Against 10 measured levels of dangling bonds at Si and SiC under SiO₂, HSE06 was 0.58 eV off on average (28% of the gap). That failed our check, as it did no better between like cases than predicting no change. On Si its +1/0 levels were on average 0.31 eV too low (28%), and its 0/−1 levels 0.13 eV too high (12%). On SiC those of a C adatom over a second-layer C, which may not be the measured centre, were 2.01 eV too high (62%). Against 46 measured levels of main-group defects in bulk crystals, placed in the middle of such stacks' channels, HSE06 gave a value for 43, and was 0.13 eV off on average (7% of the gap). That missed our marks, but beat predicting no change between like cases. Against 24 measured levels of transition metals placed likewise, HSE06 was 0.18 eV off on average (13% of the gap). That passed our check. Against 9 measured levels in insulators, which are less surely assigned, HSE06 gave a value for 7, and was 0.54 eV off on average (8% of the insulator's calculated gap), mostly too low. That missed our marks, but beat predicting no change between like cases. Against 36 measured valence offsets at insulators, HSE06 was 0.73 eV off on average (36% of their size), mostly too low. That missed our marks, but beat predicting no change between like cases. HSE06's isotropic hyperfine couplings were a median of 22% from 9 measured ones. That missed our marks, but beat predicting no change between like cases. For amorphous HfO₂ on amorphous Al₂O₃, the HSE06 barrier for electrons from amorphous HfO₂ into amorphous Al₂O₃, as a mean over its interfaces, is 0.35 eV (126%) under the difference of their measured barriers on Si, and has the opposite sign, so which side's band edge is the higher is probably wrong here."], "members": [{"member": "2 H", "note": "In HSE06's charge +4 the passivant has left the vacancy's neighbours, and bonds only to O244 and O118. That charge's energies and levels are those of the open vacancy with the passivant beside it. In HSE06's charge +3 the passivant has left the vacancy's neighbours, and bonds only to O228 and O82. That charge's energies and levels are those of the open vacancy with the passivant beside it. Bare: In charge +1 the atoms ended in different forms in HSE06 and r²SCAN, so part of their difference is one of structure. With the passivant: In HSE06 these atoms have left their sites in the clean stack, by up to 1.7 Å: in charge +4, +3, +2, +1 and 0, Al131. The energies and levels of such a charge include that rearrangement. With the passivant: In charge +2 the atoms ended in different forms in HSE06 and r²SCAN, so part of their difference is one of structure. With the passivant: In HSE06's charge +3 the stack has rebonded well beyond the defect, and an atom over 5 Å away has moved by over 1 Å. Its energy and levels include that rearrangement.", "HSE06": 3.21, "HISS": 3.76, "TASK": 2.49, "r²SCAN": 2.33}, {"member": "2 N in place of 2 O beside it", "note": "Bare: In charge +1 the atoms ended in different forms in HSE06 and r²SCAN, so part of their difference is one of structure. With the passivant: In HSE06's charge −2 a neighbouring N has moved into the vacant site and left its own, which makes another defect. So a level between such a charge and another joins two different defects. With the passivant: In HSE06 these atoms have left their sites in the clean stack, by up to 2.1 Å: in charge +6, +5, +4, +3, +2, +1 and 0, Al131; in charge −2, N251. The energies and levels of such a charge include that rearrangement. With the passivant: In HSE06's charge +6 and +5 the stack has rebonded well beyond the defect, and an atom over 5 Å away has moved by over 1 Å. Its energy and levels include that rearrangement. With the passivant: In HSE06 the far atoms' potential fits the model of charge +6 poorly, so its correction is less sure. ", "HSE06": 1.56, "HISS": 2.17, "TASK": 0.35}, {"member": "S", "note": "In HSE06's charge +6 the passivant has left the vacancy's neighbours, and bonds only to O226, O41 and O118. That charge's energies and levels are those of the open vacancy with the passivant beside it. In HSE06's charge +5 the passivant has left the vacancy's neighbours, and bonds only to O41 and O118. That charge's energies and levels are those of the open vacancy with the passivant beside it. In HSE06's charge +4 the passivant has left the vacancy's neighbours, and bonds only to O41 and O118. That charge's energies and levels are those of the open vacancy with the passivant beside it. Bare: In charge +1 the atoms ended in different forms in HSE06 and r²SCAN, so part of their difference is one of structure. With the passivant: In HSE06 these atoms have left their sites in the clean stack, by up to 2.0 Å: in charge +6, O50, O82 and Al131; in charge +5, +4, +3, +2 and +1, O82 and Al131; in charge 0, Al124, Al131 and Al158. The energies and levels of such a charge include that rearrangement. With the passivant: In HSE06's charge 0 the stack has rebonded well beyond the defect, and an atom over 5 Å away has moved by over 1 Å. Its energy and levels include that rearrangement. ", "HSE06": 2.16, "HISS": 2.67, "TASK": 1.28, "r²SCAN": 1.27}]}, {"quantity": "the level +3/+2 with the passivant, in eV over the valence edge of amorphous HfO₂", "methods_and_checks": ["Plane-wave PAW DFT, with waves that fade out about a cutoff of 510 eV and end at 561, the one k-point (¼, ¼, ¼) and 0.01 eV of Gaussian smearing. The meta-GGA r²SCAN and the screened hybrid HSE06 each relaxed all the atoms, at a fixed lattice. The learned potential PET-MAD proposed the forms. Each defect is in its lowest held charge, and a group such as OH is whole unless a note says otherwise. A layer's band edges are calculated apart, in the same functional on a k-mesh, and lined up by the potential at its inner atoms. They are the bulk material's, and lack a thin layer's confinement, though a monolayer's are those of the lone sheet. A crystal's have r²SCAN's shift from spin–orbit coupling, which nothing else has, and a glass's lie in the tails of its bands. Against 10 measured activation energies of H₂'s reaction with dangling bonds and of the H's loss, with zero-point terms, HSE06 was 0.35 eV off on average (16% of their size). That missed our marks, but beat predicting no change between like cases. The others' mean misses were: HISS 0.36 eV (17%), r²SCAN 0.39 eV (18%). At the Si and Ge of a channel, its barriers counted from H₂ in the gas were on average 0.33 eV too low (21%), and its energies to free an H atom 0.48 eV too high (18%). Some of the measured barriers count from H₂ dissolved in the oxide, which could move that first error by 0.1 eV (6%) either way. Those are all in Si, SiGe, SiC or SiO₂, and no other material's, passivant's or step's energy was checked. r²SCAN's anharmonic X–H stretches were on average 2.6% from 12 measured ones, some of them on free surfaces. That failed our check, as it did no better between like cases than predicting no change. Against 10 measured levels of dangling bonds at Si and SiC under SiO₂, HSE06 was 0.58 eV off on average (28% of the gap). That failed our check, as it did no better between like cases than predicting no change. On Si its +1/0 levels were on average 0.31 eV too low (28%), and its 0/−1 levels 0.13 eV too high (12%). On SiC those of a C adatom over a second-layer C, which may not be the measured centre, were 2.01 eV too high (62%). Against 46 measured levels of main-group defects in bulk crystals, placed in the middle of such stacks' channels, HSE06 gave a value for 43, and was 0.13 eV off on average (7% of the gap). That missed our marks, but beat predicting no change between like cases. Against 24 measured levels of transition metals placed likewise, HSE06 was 0.18 eV off on average (13% of the gap). That passed our check. Against 9 measured levels in insulators, which are less surely assigned, HSE06 gave a value for 7, and was 0.54 eV off on average (8% of the insulator's calculated gap), mostly too low. That missed our marks, but beat predicting no change between like cases. Against 36 measured valence offsets at insulators, HSE06 was 0.73 eV off on average (36% of their size), mostly too low. That missed our marks, but beat predicting no change between like cases. HSE06's isotropic hyperfine couplings were a median of 22% from 9 measured ones. That missed our marks, but beat predicting no change between like cases. For amorphous HfO₂ on amorphous Al₂O₃, the HSE06 barrier for electrons from amorphous HfO₂ into amorphous Al₂O₃, as a mean over its interfaces, is 0.35 eV (126%) under the difference of their measured barriers on Si, and has the opposite sign, so which side's band edge is the higher is probably wrong here."], "members": [{"member": "2 H", "note": "In HSE06 these two charges are never the lowest together. In HSE06's charge +4 the passivant has left the vacancy's neighbours, and bonds only to O244 and O118. That charge's energies and levels are those of the open vacancy with the passivant beside it. In HSE06's charge +3 the passivant has left the vacancy's neighbours, and bonds only to O228 and O82. That charge's energies and levels are those of the open vacancy with the passivant beside it. Bare: In charge +1 the atoms ended in different forms in HSE06 and r²SCAN, so part of their difference is one of structure. With the passivant: In HSE06 these atoms have left their sites in the clean stack, by up to 1.7 Å: in charge +4, +3, +2, +1 and 0, Al131. The energies and levels of such a charge include that rearrangement. With the passivant: In charge +2 the atoms ended in different forms in HSE06 and r²SCAN, so part of their difference is one of structure. With the passivant: In HSE06's charge +3 the stack has rebonded well beyond the defect, and an atom over 5 Å away has moved by over 1 Å. Its energy and levels include that rearrangement.", "HSE06": 1.51, "HISS": 2.06, "TASK": 0.05, "r²SCAN": 0.56}, {"member": "2 N in place of 2 O beside it", "note": "In HSE06 these two charges are never the lowest together. Bare: In charge +1 the atoms ended in different forms in HSE06 and r²SCAN, so part of their difference is one of structure. With the passivant: In HSE06's charge −2 a neighbouring N has moved into the vacant site and left its own, which makes another defect. So a level between such a charge and another joins two different defects. With the passivant: In HSE06 these atoms have left their sites in the clean stack, by up to 2.1 Å: in charge +6, +5, +4, +3, +2, +1 and 0, Al131; in charge −2, N251. The energies and levels of such a charge include that rearrangement. With the passivant: In HSE06's charge +6 and +5 the stack has rebonded well beyond the defect, and an atom over 5 Å away has moved by over 1 Å. Its energy and levels include that rearrangement. With the passivant: In HSE06 the far atoms' potential fits the model of charge +6 poorly, so its correction is less sure. ", "HSE06": 1.54, "HISS": 2.14}, {"member": "Cl", "note": "In HSE06 these two charges are never the lowest together. In HSE06's charge +3 the passivant has left the vacancy's neighbours, and bonds only to O82. That charge's energies and levels are those of the open vacancy with the passivant beside it. Bare: In charge +1 the atoms ended in different forms in HSE06 and r²SCAN, so part of their difference is one of structure. With the passivant: In HSE06 these atoms have left their sites in the clean stack, by up to 2.4 Å: in charge +3, Al131; in charge +2 and +1, Cl251, O82 and Al131. The energies and levels of such a charge include that rearrangement. ", "TASK": 0.49, "r²SCAN": 0.72}, {"member": "H", "note": "In HSE06 these two charges are never the lowest together. In HSE06's charge +3 the passivant has left the vacancy's neighbours, and bonds only to O82. That charge's energies and levels are those of the open vacancy with the passivant beside it. In HSE06's charge +2 the passivant has left the vacancy's neighbours, and bonds only to O82. That charge's energies and levels are those of the open vacancy with the passivant beside it. Bare: In charge +1 the atoms ended in different forms in HSE06 and r²SCAN, so part of their difference is one of structure. With the passivant: In charge +3 the atoms ended in different forms in HSE06 and r²SCAN, so part of their difference is one of structure.", "HSE06": 4.88, "HISS": 5.55, "TASK": 4.31, "r²SCAN": 4.01}, {"member": "N", "note": "In HSE06 these two charges are never the lowest together. In HSE06's charge +5 the passivated vacancy has moved or spread, by the test that the bare one has. Such a charge's energies and levels include that rearrangement. Bare: In charge +1 the atoms ended in different forms in HSE06 and r²SCAN, so part of their difference is one of structure. With the passivant: In HSE06 these atoms have left their sites in the clean stack, by up to 2.4 Å: in charge +5, N251, Al131 and O244; in charge +4, +3, +2 and +1, N251 and Al131; in charge 0, Al131; in charge −1, Hf13 and Al131. The energies and levels of such a charge include that rearrangement. ", "HSE06": 2.46, "HISS": 2.9, "TASK": 1.88, "r²SCAN": 1.63}, {"member": "NH", "note": "In HSE06 these two charges are never the lowest together. In HSE06's charge +6 the group has come apart, as H252 has left it. In HSE06's charge +6 the passivant has left the vacancy's neighbours, and bonds only to O83 and O82. The vacancy has itself moved or spread, so that charge's energies and levels include a rearrangement, which the bare defect's may lack. In HSE06's charge +5 the group has come apart, as H252 has left it. In HSE06's charge +5 the passivant has left the vacancy's neighbours, and bonds only to O83 and O82. The vacancy has itself moved or spread, so that charge's energies and levels include a rearrangement, which the bare defect's may lack. In HSE06's charge −2 the group has come apart, as H252 has left it. Bare: In charge +1 the atoms ended in different forms in HSE06 and r²SCAN, so part of their difference is one of structure. With the passivant: In HSE06 these atoms have left their sites in the clean stack, by up to 2.4 Å: in charge +6 and +5, O83 and Al131; in charge +4, +3 and +2, N251 and Al131; in charge +1, 0, −1 and −2, Al131. The energies and levels of such a charge include that rearrangement. With the passivant: In HSE06's charge +6 and +5 the stack has rebonded well beyond the defect, and an atom over 5 Å away has moved by over 1 Å. Its energy and levels include that rearrangement. ", "HSE06": 1.87, "HISS": 2.48, "TASK": 1.23, "r²SCAN": 1.04}, {"member": "S", "note": "In HSE06 these two charges are never the lowest together. In HSE06's charge +6 the passivant has left the vacancy's neighbours, and bonds only to O226, O41 and O118. That charge's energies and levels are those of the open vacancy with the passivant beside it. In HSE06's charge +5 the passivant has left the vacancy's neighbours, and bonds only to O41 and O118. That charge's energies and levels are those of the open vacancy with the passivant beside it. In HSE06's charge +4 the passivant has left the vacancy's neighbours, and bonds only to O41 and O118. That charge's energies and levels are those of the open vacancy with the passivant beside it. Bare: In charge +1 the atoms ended in different forms in HSE06 and r²SCAN, so part of their difference is one of structure. With the passivant: In HSE06 these atoms have left their sites in the clean stack, by up to 2.0 Å: in charge +6, O50, O82 and Al131; in charge +5, +4, +3, +2 and +1, O82 and Al131; in charge 0, Al124, Al131 and Al158. The energies and levels of such a charge include that rearrangement. With the passivant: In HSE06's charge 0 the stack has rebonded well beyond the defect, and an atom over 5 Å away has moved by over 1 Å. Its energy and levels include that rearrangement. ", "HSE06": 1.47, "HISS": 1.98, "TASK": 0.63, "r²SCAN": 0.77}]}, {"quantity": "the level +2/+1 with the passivant, in eV over the valence edge of amorphous HfO₂", "methods_and_checks": ["Plane-wave PAW DFT, with waves that fade out about a cutoff of 510 eV and end at 561, the one k-point (¼, ¼, ¼) and 0.01 eV of Gaussian smearing. The meta-GGA r²SCAN and the screened hybrid HSE06 each relaxed all the atoms, at a fixed lattice. The learned potential PET-MAD proposed the forms. Each defect is in its lowest held charge, and a group such as OH is whole unless a note says otherwise. A layer's band edges are calculated apart, in the same functional on a k-mesh, and lined up by the potential at its inner atoms. They are the bulk material's, and lack a thin layer's confinement, though a monolayer's are those of the lone sheet. A crystal's have r²SCAN's shift from spin–orbit coupling, which nothing else has, and a glass's lie in the tails of its bands. Against 10 measured activation energies of H₂'s reaction with dangling bonds and of the H's loss, with zero-point terms, HSE06 was 0.35 eV off on average (16% of their size). That missed our marks, but beat predicting no change between like cases. The others' mean misses were: HISS 0.36 eV (17%), r²SCAN 0.39 eV (18%). At the Si and Ge of a channel, its barriers counted from H₂ in the gas were on average 0.33 eV too low (21%), and its energies to free an H atom 0.48 eV too high (18%). Some of the measured barriers count from H₂ dissolved in the oxide, which could move that first error by 0.1 eV (6%) either way. Those are all in Si, SiGe, SiC or SiO₂, and no other material's, passivant's or step's energy was checked. r²SCAN's anharmonic X–H stretches were on average 2.6% from 12 measured ones, some of them on free surfaces. That failed our check, as it did no better between like cases than predicting no change. Against 10 measured levels of dangling bonds at Si and SiC under SiO₂, HSE06 was 0.58 eV off on average (28% of the gap). That failed our check, as it did no better between like cases than predicting no change. On Si its +1/0 levels were on average 0.31 eV too low (28%), and its 0/−1 levels 0.13 eV too high (12%). On SiC those of a C adatom over a second-layer C, which may not be the measured centre, were 2.01 eV too high (62%). Against 46 measured levels of main-group defects in bulk crystals, placed in the middle of such stacks' channels, HSE06 gave a value for 43, and was 0.13 eV off on average (7% of the gap). That missed our marks, but beat predicting no change between like cases. Against 24 measured levels of transition metals placed likewise, HSE06 was 0.18 eV off on average (13% of the gap). That passed our check. Against 9 measured levels in insulators, which are less surely assigned, HSE06 gave a value for 7, and was 0.54 eV off on average (8% of the insulator's calculated gap), mostly too low. That missed our marks, but beat predicting no change between like cases. Against 36 measured valence offsets at insulators, HSE06 was 0.73 eV off on average (36% of their size), mostly too low. That missed our marks, but beat predicting no change between like cases. HSE06's isotropic hyperfine couplings were a median of 22% from 9 measured ones. That missed our marks, but beat predicting no change between like cases. For amorphous HfO₂ on amorphous Al₂O₃, the HSE06 barrier for electrons from amorphous HfO₂ into amorphous Al₂O₃, as a mean over its interfaces, is 0.35 eV (126%) under the difference of their measured barriers on Si, and has the opposite sign, so which side's band edge is the higher is probably wrong here."], "members": [{"member": "2 H", "note": "In HSE06 these two charges are never the lowest together. In HSE06's charge +4 the passivant has left the vacancy's neighbours, and bonds only to O244 and O118. That charge's energies and levels are those of the open vacancy with the passivant beside it. In HSE06's charge +3 the passivant has left the vacancy's neighbours, and bonds only to O228 and O82. That charge's energies and levels are those of the open vacancy with the passivant beside it. Bare: In charge +1 the atoms ended in different forms in HSE06 and r²SCAN, so part of their difference is one of structure. With the passivant: In HSE06 these atoms have left their sites in the clean stack, by up to 1.7 Å: in charge +4, +3, +2, +1 and 0, Al131. The energies and levels of such a charge include that rearrangement. With the passivant: In charge +2 the atoms ended in different forms in HSE06 and r²SCAN, so part of their difference is one of structure. With the passivant: In HSE06's charge +3 the stack has rebonded well beyond the defect, and an atom over 5 Å away has moved by over 1 Å. Its energy and levels include that rearrangement.", "HSE06": 4.76, "HISS": 5.41, "TASK": 4.39, "r²SCAN": 3.87}, {"member": "2 N in place of 2 O beside it", "note": "In HSE06 these two charges are never the lowest together. Bare: In charge +1 the atoms ended in different forms in HSE06 and r²SCAN, so part of their difference is one of structure. With the passivant: In HSE06's charge −2 a neighbouring N has moved into the vacant site and left its own, which makes another defect. So a level between such a charge and another joins two different defects. With the passivant: In HSE06 these atoms have left their sites in the clean stack, by up to 2.1 Å: in charge +6, +5, +4, +3, +2, +1 and 0, Al131; in charge −2, N251. The energies and levels of such a charge include that rearrangement. With the passivant: In HSE06's charge +6 and +5 the stack has rebonded well beyond the defect, and an atom over 5 Å away has moved by over 1 Å. Its energy and levels include that rearrangement. With the passivant: In HSE06 the far atoms' potential fits the model of charge +6 poorly, so its correction is less sure. ", "HSE06": 2.32, "HISS": 2.64, "TASK": 1.61, "r²SCAN": 1.29}, {"member": "Cl", "note": "In HSE06 these two charges are never the lowest together. In HSE06's charge +3 the passivant has left the vacancy's neighbours, and bonds only to O82. That charge's energies and levels are those of the open vacancy with the passivant beside it. Bare: In charge +1 the atoms ended in different forms in HSE06 and r²SCAN, so part of their difference is one of structure. With the passivant: In HSE06 these atoms have left their sites in the clean stack, by up to 2.4 Å: in charge +3, Al131; in charge +2 and +1, Cl251, O82 and Al131. The energies and levels of such a charge include that rearrangement. ", "HSE06": 0.87, "TASK": 0.59, "r²SCAN": 0.26}, {"member": "H", "note": "In HSE06 these two charges are never the lowest together. In HSE06's charge +3 the passivant has left the vacancy's neighbours, and bonds only to O82. That charge's energies and levels are those of the open vacancy with the passivant beside it. In HSE06's charge +2 the passivant has left the vacancy's neighbours, and bonds only to O82. That charge's energies and levels are those of the open vacancy with the passivant beside it. Bare: In charge +1 the atoms ended in different forms in HSE06 and r²SCAN, so part of their difference is one of structure. With the passivant: In charge +3 the atoms ended in different forms in HSE06 and r²SCAN, so part of their difference is one of structure.", "TASK": 1.34}, {"member": "N", "note": "In HSE06 these two charges are never the lowest together. In HSE06's charge +5 the passivated vacancy has moved or spread, by the test that the bare one has. Such a charge's energies and levels include that rearrangement. Bare: In charge +1 the atoms ended in different forms in HSE06 and r²SCAN, so part of their difference is one of structure. With the passivant: In HSE06 these atoms have left their sites in the clean stack, by up to 2.4 Å: in charge +5, N251, Al131 and O244; in charge +4, +3, +2 and +1, N251 and Al131; in charge 0, Al131; in charge −1, Hf13 and Al131. The energies and levels of such a charge include that rearrangement. ", "HSE06": 1.72, "HISS": 2.29, "TASK": 0.96, "r²SCAN": 0.95}, {"member": "NH", "note": "In HSE06 these two charges are never the lowest together. In HSE06's charge +6 the group has come apart, as H252 has left it. In HSE06's charge +6 the passivant has left the vacancy's neighbours, and bonds only to O83 and O82. The vacancy has itself moved or spread, so that charge's energies and levels include a rearrangement, which the bare defect's may lack. In HSE06's charge +5 the group has come apart, as H252 has left it. In HSE06's charge +5 the passivant has left the vacancy's neighbours, and bonds only to O83 and O82. The vacancy has itself moved or spread, so that charge's energies and levels include a rearrangement, which the bare defect's may lack. In HSE06's charge −2 the group has come apart, as H252 has left it. Bare: In charge +1 the atoms ended in different forms in HSE06 and r²SCAN, so part of their difference is one of structure. With the passivant: In HSE06 these atoms have left their sites in the clean stack, by up to 2.4 Å: in charge +6 and +5, O83 and Al131; in charge +4, +3 and +2, N251 and Al131; in charge +1, 0, −1 and −2, Al131. The energies and levels of such a charge include that rearrangement. With the passivant: In HSE06's charge +6 and +5 the stack has rebonded well beyond the defect, and an atom over 5 Å away has moved by over 1 Å. Its energy and levels include that rearrangement. ", "HSE06": 2.02, "HISS": 2.45, "TASK": 1.07, "r²SCAN": 1.09}, {"member": "S", "note": "In HSE06 these two charges are never the lowest together. In HSE06's charge +6 the passivant has left the vacancy's neighbours, and bonds only to O226, O41 and O118. That charge's energies and levels are those of the open vacancy with the passivant beside it. In HSE06's charge +5 the passivant has left the vacancy's neighbours, and bonds only to O41 and O118. That charge's energies and levels are those of the open vacancy with the passivant beside it. In HSE06's charge +4 the passivant has left the vacancy's neighbours, and bonds only to O41 and O118. That charge's energies and levels are those of the open vacancy with the passivant beside it. Bare: In charge +1 the atoms ended in different forms in HSE06 and r²SCAN, so part of their difference is one of structure. With the passivant: In HSE06 these atoms have left their sites in the clean stack, by up to 2.0 Å: in charge +6, O50, O82 and Al131; in charge +5, +4, +3, +2 and +1, O82 and Al131; in charge 0, Al124, Al131 and Al158. The energies and levels of such a charge include that rearrangement. With the passivant: In HSE06's charge 0 the stack has rebonded well beyond the defect, and an atom over 5 Å away has moved by over 1 Å. Its energy and levels include that rearrangement. ", "HSE06": 2.86, "HISS": 3.34, "TASK": 2.36, "r²SCAN": 1.98}]}, {"quantity": "the level +2/0 with the passivant, in eV over the valence edge of amorphous HfO₂", "methods_and_checks": ["Plane-wave PAW DFT, with waves that fade out about a cutoff of 510 eV and end at 561, the one k-point (¼, ¼, ¼) and 0.01 eV of Gaussian smearing. The meta-GGA r²SCAN and the screened hybrid HSE06 each relaxed all the atoms, at a fixed lattice. The learned potential PET-MAD proposed the forms. Each defect is in its lowest held charge, and a group such as OH is whole unless a note says otherwise. A layer's band edges are calculated apart, in the same functional on a k-mesh, and lined up by the potential at its inner atoms. They are the bulk material's, and lack a thin layer's confinement, though a monolayer's are those of the lone sheet. A crystal's have r²SCAN's shift from spin–orbit coupling, which nothing else has, and a glass's lie in the tails of its bands. Against 10 measured activation energies of H₂'s reaction with dangling bonds and of the H's loss, with zero-point terms, HSE06 was 0.35 eV off on average (16% of their size). That missed our marks, but beat predicting no change between like cases. The others' mean misses were: HISS 0.36 eV (17%), r²SCAN 0.39 eV (18%). At the Si and Ge of a channel, its barriers counted from H₂ in the gas were on average 0.33 eV too low (21%), and its energies to free an H atom 0.48 eV too high (18%). Some of the measured barriers count from H₂ dissolved in the oxide, which could move that first error by 0.1 eV (6%) either way. Those are all in Si, SiGe, SiC or SiO₂, and no other material's, passivant's or step's energy was checked. r²SCAN's anharmonic X–H stretches were on average 2.6% from 12 measured ones, some of them on free surfaces. That failed our check, as it did no better between like cases than predicting no change. Against 10 measured levels of dangling bonds at Si and SiC under SiO₂, HSE06 was 0.58 eV off on average (28% of the gap). That failed our check, as it did no better between like cases than predicting no change. On Si its +1/0 levels were on average 0.31 eV too low (28%), and its 0/−1 levels 0.13 eV too high (12%). On SiC those of a C adatom over a second-layer C, which may not be the measured centre, were 2.01 eV too high (62%). Against 46 measured levels of main-group defects in bulk crystals, placed in the middle of such stacks' channels, HSE06 gave a value for 43, and was 0.13 eV off on average (7% of the gap). That missed our marks, but beat predicting no change between like cases. Against 24 measured levels of transition metals placed likewise, HSE06 was 0.18 eV off on average (13% of the gap). That passed our check. Against 9 measured levels in insulators, which are less surely assigned, HSE06 gave a value for 7, and was 0.54 eV off on average (8% of the insulator's calculated gap), mostly too low. That missed our marks, but beat predicting no change between like cases. Against 36 measured valence offsets at insulators, HSE06 was 0.73 eV off on average (36% of their size), mostly too low. That missed our marks, but beat predicting no change between like cases. HSE06's isotropic hyperfine couplings were a median of 22% from 9 measured ones. That missed our marks, but beat predicting no change between like cases. For amorphous HfO₂ on amorphous Al₂O₃, the HSE06 barrier for electrons from amorphous HfO₂ into amorphous Al₂O₃, as a mean over its interfaces, is 0.35 eV (126%) under the difference of their measured barriers on Si, and has the opposite sign, so which side's band edge is the higher is probably wrong here."], "members": [{"member": "2 H", "note": "In HSE06's charge +4 the passivant has left the vacancy's neighbours, and bonds only to O244 and O118. That charge's energies and levels are those of the open vacancy with the passivant beside it. In HSE06's charge +3 the passivant has left the vacancy's neighbours, and bonds only to O228 and O82. That charge's energies and levels are those of the open vacancy with the passivant beside it. Bare: In charge +1 the atoms ended in different forms in HSE06 and r²SCAN, so part of their difference is one of structure. With the passivant: In HSE06 these atoms have left their sites in the clean stack, by up to 1.7 Å: in charge +4, +3, +2, +1 and 0, Al131. The energies and levels of such a charge include that rearrangement. With the passivant: In charge +2 the atoms ended in different forms in HSE06 and r²SCAN, so part of their difference is one of structure. With the passivant: In HSE06's charge +3 the stack has rebonded well beyond the defect, and an atom over 5 Å away has moved by over 1 Å. Its energy and levels include that rearrangement.", "HSE06": 3.61, "HISS": 4.19, "TASK": 3.0, "r²SCAN": 2.78}, {"member": "2 N in place of 2 O beside it", "note": "Bare: In charge +1 the atoms ended in different forms in HSE06 and r²SCAN, so part of their difference is one of structure. With the passivant: In HSE06's charge −2 a neighbouring N has moved into the vacant site and left its own, which makes another defect. So a level between such a charge and another joins two different defects. With the passivant: In HSE06 these atoms have left their sites in the clean stack, by up to 2.1 Å: in charge +6, +5, +4, +3, +2, +1 and 0, Al131; in charge −2, N251. The energies and levels of such a charge include that rearrangement. With the passivant: In HSE06's charge +6 and +5 the stack has rebonded well beyond the defect, and an atom over 5 Å away has moved by over 1 Å. Its energy and levels include that rearrangement. With the passivant: In HSE06 the far atoms' potential fits the model of charge +6 poorly, so its correction is less sure. ", "HSE06": 2.3, "HISS": 2.88, "TASK": 1.35, "r²SCAN": 1.43}, {"member": "S", "note": "In HSE06's charge +6 the passivant has left the vacancy's neighbours, and bonds only to O226, O41 and O118. That charge's energies and levels are those of the open vacancy with the passivant beside it. In HSE06's charge +5 the passivant has left the vacancy's neighbours, and bonds only to O41 and O118. That charge's energies and levels are those of the open vacancy with the passivant beside it. In HSE06's charge +4 the passivant has left the vacancy's neighbours, and bonds only to O41 and O118. That charge's energies and levels are those of the open vacancy with the passivant beside it. Bare: In charge +1 the atoms ended in different forms in HSE06 and r²SCAN, so part of their difference is one of structure. With the passivant: In HSE06 these atoms have left their sites in the clean stack, by up to 2.0 Å: in charge +6, O50, O82 and Al131; in charge +5, +4, +3, +2 and +1, O82 and Al131; in charge 0, Al124, Al131 and Al158. The energies and levels of such a charge include that rearrangement. With the passivant: In HSE06's charge 0 the stack has rebonded well beyond the defect, and an atom over 5 Å away has moved by over 1 Å. Its energy and levels include that rearrangement. ", "HSE06": 2.33, "HISS": 2.93, "TASK": 1.26, "r²SCAN": 1.54}], "agreement": {"margin": 0.05, "HISS against HSE06": {"on_each_member's_sign": {"agree": 3, "disagree": 0}, "on_each_pair's_order": {"agree": 2, "disagree": 0, "too_close_to_tell": 1}, "mean_difference": 0.587, "mean_absolute_difference_as_percent_of_the_mean_size": 21.4, "mean_absolute_difference_in_changes_between_members_as_percent_of_their_mean_size": 1.5}, "TASK against HSE06": {"on_each_member's_sign": {"agree": 3, "disagree": 0}, "on_each_pair's_order": {"agree": 2, "disagree": 0, "too_close_to_tell": 1}, "mean_difference": -0.877, "mean_absolute_difference_as_percent_of_the_mean_size": 31.9, "mean_absolute_difference_in_changes_between_members_as_percent_of_their_mean_size": 35.1}, "r²SCAN against HSE06": {"on_each_member's_sign": {"agree": 3, "disagree": 0}, "on_each_pair's_order": {"agree": 2, "disagree": 0, "too_close_to_tell": 1}, "mean_difference": -0.83, "mean_absolute_difference_as_percent_of_the_mean_size": 30.2, "mean_absolute_difference_in_changes_between_members_as_percent_of_their_mean_size": 6.1}}}, {"quantity": "the level +1/0 with the passivant, in eV over the valence edge of amorphous HfO₂", "methods_and_checks": ["Plane-wave PAW DFT, with waves that fade out about a cutoff of 510 eV and end at 561, the one k-point (¼, ¼, ¼) and 0.01 eV of Gaussian smearing. The meta-GGA r²SCAN and the screened hybrid HSE06 each relaxed all the atoms, at a fixed lattice. The learned potential PET-MAD proposed the forms. Each defect is in its lowest held charge, and a group such as OH is whole unless a note says otherwise. A layer's band edges are calculated apart, in the same functional on a k-mesh, and lined up by the potential at its inner atoms. They are the bulk material's, and lack a thin layer's confinement, though a monolayer's are those of the lone sheet. A crystal's have r²SCAN's shift from spin–orbit coupling, which nothing else has, and a glass's lie in the tails of its bands. Against 10 measured activation energies of H₂'s reaction with dangling bonds and of the H's loss, with zero-point terms, HSE06 was 0.35 eV off on average (16% of their size). That missed our marks, but beat predicting no change between like cases. The others' mean misses were: HISS 0.36 eV (17%), r²SCAN 0.39 eV (18%). At the Si and Ge of a channel, its barriers counted from H₂ in the gas were on average 0.33 eV too low (21%), and its energies to free an H atom 0.48 eV too high (18%). Some of the measured barriers count from H₂ dissolved in the oxide, which could move that first error by 0.1 eV (6%) either way. Those are all in Si, SiGe, SiC or SiO₂, and no other material's, passivant's or step's energy was checked. r²SCAN's anharmonic X–H stretches were on average 2.6% from 12 measured ones, some of them on free surfaces. That failed our check, as it did no better between like cases than predicting no change. Against 10 measured levels of dangling bonds at Si and SiC under SiO₂, HSE06 was 0.58 eV off on average (28% of the gap). That failed our check, as it did no better between like cases than predicting no change. On Si its +1/0 levels were on average 0.31 eV too low (28%), and its 0/−1 levels 0.13 eV too high (12%). On SiC those of a C adatom over a second-layer C, which may not be the measured centre, were 2.01 eV too high (62%). Against 46 measured levels of main-group defects in bulk crystals, placed in the middle of such stacks' channels, HSE06 gave a value for 43, and was 0.13 eV off on average (7% of the gap). That missed our marks, but beat predicting no change between like cases. Against 24 measured levels of transition metals placed likewise, HSE06 was 0.18 eV off on average (13% of the gap). That passed our check. Against 9 measured levels in insulators, which are less surely assigned, HSE06 gave a value for 7, and was 0.54 eV off on average (8% of the insulator's calculated gap), mostly too low. That missed our marks, but beat predicting no change between like cases. Against 36 measured valence offsets at insulators, HSE06 was 0.73 eV off on average (36% of their size), mostly too low. That missed our marks, but beat predicting no change between like cases. HSE06's isotropic hyperfine couplings were a median of 22% from 9 measured ones. That missed our marks, but beat predicting no change between like cases. For amorphous HfO₂ on amorphous Al₂O₃, the HSE06 barrier for electrons from amorphous HfO₂ into amorphous Al₂O₃, as a mean over its interfaces, is 0.35 eV (126%) under the difference of their measured barriers on Si, and has the opposite sign, so which side's band edge is the higher is probably wrong here."], "members": [{"member": "2 H", "note": "In HSE06 these two charges are never the lowest together. In HSE06's charge +4 the passivant has left the vacancy's neighbours, and bonds only to O244 and O118. That charge's energies and levels are those of the open vacancy with the passivant beside it. In HSE06's charge +3 the passivant has left the vacancy's neighbours, and bonds only to O228 and O82. That charge's energies and levels are those of the open vacancy with the passivant beside it. Bare: In charge +1 the atoms ended in different forms in HSE06 and r²SCAN, so part of their difference is one of structure. With the passivant: In HSE06 these atoms have left their sites in the clean stack, by up to 1.7 Å: in charge +4, +3, +2, +1 and 0, Al131. The energies and levels of such a charge include that rearrangement. With the passivant: In charge +2 the atoms ended in different forms in HSE06 and r²SCAN, so part of their difference is one of structure. With the passivant: In HSE06's charge +3 the stack has rebonded well beyond the defect, and an atom over 5 Å away has moved by over 1 Å. Its energy and levels include that rearrangement.", "HSE06": 2.45, "HISS": 2.97, "TASK": 1.62, "r²SCAN": 1.68}, {"member": "2 N in place of 2 O beside it", "note": "In HSE06 these two charges are never the lowest together. Bare: In charge +1 the atoms ended in different forms in HSE06 and r²SCAN, so part of their difference is one of structure. With the passivant: In HSE06's charge −2 a neighbouring N has moved into the vacant site and left its own, which makes another defect. So a level between such a charge and another joins two different defects. With the passivant: In HSE06 these atoms have left their sites in the clean stack, by up to 2.1 Å: in charge +6, +5, +4, +3, +2, +1 and 0, Al131; in charge −2, N251. The energies and levels of such a charge include that rearrangement. With the passivant: In HSE06's charge +6 and +5 the stack has rebonded well beyond the defect, and an atom over 5 Å away has moved by over 1 Å. Its energy and levels include that rearrangement. With the passivant: In HSE06 the far atoms' potential fits the model of charge +6 poorly, so its correction is less sure. ", "HSE06": 2.28, "HISS": 3.12, "TASK": 1.08, "r²SCAN": 1.57}, {"member": "H", "note": "In HSE06 these two charges are never the lowest together. In HSE06's charge +3 the passivant has left the vacancy's neighbours, and bonds only to O82. That charge's energies and levels are those of the open vacancy with the passivant beside it. In HSE06's charge +2 the passivant has left the vacancy's neighbours, and bonds only to O82. That charge's energies and levels are those of the open vacancy with the passivant beside it. Bare: In charge +1 the atoms ended in different forms in HSE06 and r²SCAN, so part of their difference is one of structure. With the passivant: In charge +3 the atoms ended in different forms in HSE06 and r²SCAN, so part of their difference is one of structure.", "HSE06": 5.66, "HISS": 6.41, "TASK": 5.19, "r²SCAN": 4.82}, {"member": "N", "note": "In HSE06 these two charges are never the lowest together. In HSE06's charge +5 the passivated vacancy has moved or spread, by the test that the bare one has. Such a charge's energies and levels include that rearrangement. Bare: In charge +1 the atoms ended in different forms in HSE06 and r²SCAN, so part of their difference is one of structure. With the passivant: In HSE06 these atoms have left their sites in the clean stack, by up to 2.4 Å: in charge +5, N251, Al131 and O244; in charge +4, +3, +2 and +1, N251 and Al131; in charge 0, Al131; in charge −1, Hf13 and Al131. The energies and levels of such a charge include that rearrangement. ", "HSE06": 2.65, "HISS": 3.29, "TASK": 0.72, "r²SCAN": 1.51}, {"member": "NH", "note": "In HSE06 these two charges are never the lowest together. In HSE06's charge +6 the group has come apart, as H252 has left it. In HSE06's charge +6 the passivant has left the vacancy's neighbours, and bonds only to O83 and O82. The vacancy has itself moved or spread, so that charge's energies and levels include a rearrangement, which the bare defect's may lack. In HSE06's charge +5 the group has come apart, as H252 has left it. In HSE06's charge +5 the passivant has left the vacancy's neighbours, and bonds only to O83 and O82. The vacancy has itself moved or spread, so that charge's energies and levels include a rearrangement, which the bare defect's may lack. In HSE06's charge −2 the group has come apart, as H252 has left it. Bare: In charge +1 the atoms ended in different forms in HSE06 and r²SCAN, so part of their difference is one of structure. With the passivant: In HSE06 these atoms have left their sites in the clean stack, by up to 2.4 Å: in charge +6 and +5, O83 and Al131; in charge +4, +3 and +2, N251 and Al131; in charge +1, 0, −1 and −2, Al131. The energies and levels of such a charge include that rearrangement. With the passivant: In HSE06's charge +6 and +5 the stack has rebonded well beyond the defect, and an atom over 5 Å away has moved by over 1 Å. Its energy and levels include that rearrangement. ", "HSE06": 1.74, "HISS": 2.48, "r²SCAN": 0.97}, {"member": "S", "note": "In HSE06 these two charges are never the lowest together. In HSE06's charge +6 the passivant has left the vacancy's neighbours, and bonds only to O226, O41 and O118. That charge's energies and levels are those of the open vacancy with the passivant beside it. In HSE06's charge +5 the passivant has left the vacancy's neighbours, and bonds only to O41 and O118. That charge's energies and levels are those of the open vacancy with the passivant beside it. In HSE06's charge +4 the passivant has left the vacancy's neighbours, and bonds only to O41 and O118. That charge's energies and levels are those of the open vacancy with the passivant beside it. Bare: In charge +1 the atoms ended in different forms in HSE06 and r²SCAN, so part of their difference is one of structure. With the passivant: In HSE06 these atoms have left their sites in the clean stack, by up to 2.0 Å: in charge +6, O50, O82 and Al131; in charge +5, +4, +3, +2 and +1, O82 and Al131; in charge 0, Al124, Al131 and Al158. The energies and levels of such a charge include that rearrangement. With the passivant: In HSE06's charge 0 the stack has rebonded well beyond the defect, and an atom over 5 Å away has moved by over 1 Å. Its energy and levels include that rearrangement. ", "HSE06": 1.81, "HISS": 2.51, "TASK": 0.15, "r²SCAN": 1.1}]}, {"quantity": "the level +6/+5 with the passivant, in eV over the valence edge of amorphous HfO₂", "methods_and_checks": ["Plane-wave PAW DFT, with waves that fade out about a cutoff of 510 eV and end at 561, the one k-point (¼, ¼, ¼) and 0.01 eV of Gaussian smearing. The meta-GGA r²SCAN and the screened hybrid HSE06 each relaxed all the atoms, at a fixed lattice. The learned potential PET-MAD proposed the forms. Each defect is in its lowest held charge, and a group such as OH is whole unless a note says otherwise. A layer's band edges are calculated apart, in the same functional on a k-mesh, and lined up by the potential at its inner atoms. They are the bulk material's, and lack a thin layer's confinement, though a monolayer's are those of the lone sheet. A crystal's have r²SCAN's shift from spin–orbit coupling, which nothing else has, and a glass's lie in the tails of its bands. Against 10 measured activation energies of H₂'s reaction with dangling bonds and of the H's loss, with zero-point terms, HSE06 was 0.35 eV off on average (16% of their size). That missed our marks, but beat predicting no change between like cases. The others' mean misses were: HISS 0.36 eV (17%), r²SCAN 0.39 eV (18%). At the Si and Ge of a channel, its barriers counted from H₂ in the gas were on average 0.33 eV too low (21%), and its energies to free an H atom 0.48 eV too high (18%). Some of the measured barriers count from H₂ dissolved in the oxide, which could move that first error by 0.1 eV (6%) either way. Those are all in Si, SiGe, SiC or SiO₂, and no other material's, passivant's or step's energy was checked. r²SCAN's anharmonic X–H stretches were on average 2.6% from 12 measured ones, some of them on free surfaces. That failed our check, as it did no better between like cases than predicting no change. Against 10 measured levels of dangling bonds at Si and SiC under SiO₂, HSE06 was 0.58 eV off on average (28% of the gap). That failed our check, as it did no better between like cases than predicting no change. On Si its +1/0 levels were on average 0.31 eV too low (28%), and its 0/−1 levels 0.13 eV too high (12%). On SiC those of a C adatom over a second-layer C, which may not be the measured centre, were 2.01 eV too high (62%). Against 46 measured levels of main-group defects in bulk crystals, placed in the middle of such stacks' channels, HSE06 gave a value for 43, and was 0.13 eV off on average (7% of the gap). That missed our marks, but beat predicting no change between like cases. Against 24 measured levels of transition metals placed likewise, HSE06 was 0.18 eV off on average (13% of the gap). That passed our check. Against 9 measured levels in insulators, which are less surely assigned, HSE06 gave a value for 7, and was 0.54 eV off on average (8% of the insulator's calculated gap), mostly too low. That missed our marks, but beat predicting no change between like cases. Against 36 measured valence offsets at insulators, HSE06 was 0.73 eV off on average (36% of their size), mostly too low. That missed our marks, but beat predicting no change between like cases. HSE06's isotropic hyperfine couplings were a median of 22% from 9 measured ones. That missed our marks, but beat predicting no change between like cases. For amorphous HfO₂ on amorphous Al₂O₃, the HSE06 barrier for electrons from amorphous HfO₂ into amorphous Al₂O₃, as a mean over its interfaces, is 0.35 eV (126%) under the difference of their measured barriers on Si, and has the opposite sign, so which side's band edge is the higher is probably wrong here."], "members": [{"member": "2 N in place of 2 O beside it", "note": "In HSE06 these two charges are never the lowest together. Bare: In charge +1 the atoms ended in different forms in HSE06 and r²SCAN, so part of their difference is one of structure. With the passivant: In HSE06's charge −2 a neighbouring N has moved into the vacant site and left its own, which makes another defect. So a level between such a charge and another joins two different defects. With the passivant: In HSE06 these atoms have left their sites in the clean stack, by up to 2.1 Å: in charge +6, +5, +4, +3, +2, +1 and 0, Al131; in charge −2, N251. The energies and levels of such a charge include that rearrangement. With the passivant: In HSE06's charge +6 and +5 the stack has rebonded well beyond the defect, and an atom over 5 Å away has moved by over 1 Å. Its energy and levels include that rearrangement. With the passivant: In HSE06 the far atoms' potential fits the model of charge +6 poorly, so its correction is less sure. "}, {"member": "NH", "note": "In HSE06 these two charges are never the lowest together. In HSE06's charge +6 the group has come apart, as H252 has left it. In HSE06's charge +6 the passivant has left the vacancy's neighbours, and bonds only to O83 and O82. The vacancy has itself moved or spread, so that charge's energies and levels include a rearrangement, which the bare defect's may lack. In HSE06's charge +5 the group has come apart, as H252 has left it. In HSE06's charge +5 the passivant has left the vacancy's neighbours, and bonds only to O83 and O82. The vacancy has itself moved or spread, so that charge's energies and levels include a rearrangement, which the bare defect's may lack. In HSE06's charge −2 the group has come apart, as H252 has left it. Bare: In charge +1 the atoms ended in different forms in HSE06 and r²SCAN, so part of their difference is one of structure. With the passivant: In HSE06 these atoms have left their sites in the clean stack, by up to 2.4 Å: in charge +6 and +5, O83 and Al131; in charge +4, +3 and +2, N251 and Al131; in charge +1, 0, −1 and −2, Al131. The energies and levels of such a charge include that rearrangement. With the passivant: In HSE06's charge +6 and +5 the stack has rebonded well beyond the defect, and an atom over 5 Å away has moved by over 1 Å. Its energy and levels include that rearrangement. "}, {"member": "S", "note": "In HSE06 these two charges are never the lowest together. In HSE06's charge +6 the passivant has left the vacancy's neighbours, and bonds only to O226, O41 and O118. That charge's energies and levels are those of the open vacancy with the passivant beside it. In HSE06's charge +5 the passivant has left the vacancy's neighbours, and bonds only to O41 and O118. That charge's energies and levels are those of the open vacancy with the passivant beside it. In HSE06's charge +4 the passivant has left the vacancy's neighbours, and bonds only to O41 and O118. That charge's energies and levels are those of the open vacancy with the passivant beside it. Bare: In charge +1 the atoms ended in different forms in HSE06 and r²SCAN, so part of their difference is one of structure. With the passivant: In HSE06 these atoms have left their sites in the clean stack, by up to 2.0 Å: in charge +6, O50, O82 and Al131; in charge +5, +4, +3, +2 and +1, O82 and Al131; in charge 0, Al124, Al131 and Al158. The energies and levels of such a charge include that rearrangement. With the passivant: In HSE06's charge 0 the stack has rebonded well beyond the defect, and an atom over 5 Å away has moved by over 1 Å. Its energy and levels include that rearrangement. "}]}, {"quantity": "the level +6/+4 with the passivant, in eV over the valence edge of amorphous HfO₂", "methods_and_checks": ["Plane-wave PAW DFT, with waves that fade out about a cutoff of 510 eV and end at 561, the one k-point (¼, ¼, ¼) and 0.01 eV of Gaussian smearing. The meta-GGA r²SCAN and the screened hybrid HSE06 each relaxed all the atoms, at a fixed lattice. The learned potential PET-MAD proposed the forms. Each defect is in its lowest held charge, and a group such as OH is whole unless a note says otherwise. A layer's band edges are calculated apart, in the same functional on a k-mesh, and lined up by the potential at its inner atoms. They are the bulk material's, and lack a thin layer's confinement, though a monolayer's are those of the lone sheet. A crystal's have r²SCAN's shift from spin–orbit coupling, which nothing else has, and a glass's lie in the tails of its bands. Against 10 measured activation energies of H₂'s reaction with dangling bonds and of the H's loss, with zero-point terms, HSE06 was 0.35 eV off on average (16% of their size). That missed our marks, but beat predicting no change between like cases. The others' mean misses were: HISS 0.36 eV (17%), r²SCAN 0.39 eV (18%). At the Si and Ge of a channel, its barriers counted from H₂ in the gas were on average 0.33 eV too low (21%), and its energies to free an H atom 0.48 eV too high (18%). Some of the measured barriers count from H₂ dissolved in the oxide, which could move that first error by 0.1 eV (6%) either way. Those are all in Si, SiGe, SiC or SiO₂, and no other material's, passivant's or step's energy was checked. r²SCAN's anharmonic X–H stretches were on average 2.6% from 12 measured ones, some of them on free surfaces. That failed our check, as it did no better between like cases than predicting no change. Against 10 measured levels of dangling bonds at Si and SiC under SiO₂, HSE06 was 0.58 eV off on average (28% of the gap). That failed our check, as it did no better between like cases than predicting no change. On Si its +1/0 levels were on average 0.31 eV too low (28%), and its 0/−1 levels 0.13 eV too high (12%). On SiC those of a C adatom over a second-layer C, which may not be the measured centre, were 2.01 eV too high (62%). Against 46 measured levels of main-group defects in bulk crystals, placed in the middle of such stacks' channels, HSE06 gave a value for 43, and was 0.13 eV off on average (7% of the gap). That missed our marks, but beat predicting no change between like cases. Against 24 measured levels of transition metals placed likewise, HSE06 was 0.18 eV off on average (13% of the gap). That passed our check. Against 9 measured levels in insulators, which are less surely assigned, HSE06 gave a value for 7, and was 0.54 eV off on average (8% of the insulator's calculated gap), mostly too low. That missed our marks, but beat predicting no change between like cases. Against 36 measured valence offsets at insulators, HSE06 was 0.73 eV off on average (36% of their size), mostly too low. That missed our marks, but beat predicting no change between like cases. HSE06's isotropic hyperfine couplings were a median of 22% from 9 measured ones. That missed our marks, but beat predicting no change between like cases. For amorphous HfO₂ on amorphous Al₂O₃, the HSE06 barrier for electrons from amorphous HfO₂ into amorphous Al₂O₃, as a mean over its interfaces, is 0.35 eV (126%) under the difference of their measured barriers on Si, and has the opposite sign, so which side's band edge is the higher is probably wrong here."], "members": [{"member": "2 N in place of 2 O beside it", "note": "Bare: In charge +1 the atoms ended in different forms in HSE06 and r²SCAN, so part of their difference is one of structure. With the passivant: In HSE06's charge −2 a neighbouring N has moved into the vacant site and left its own, which makes another defect. So a level between such a charge and another joins two different defects. With the passivant: In HSE06 these atoms have left their sites in the clean stack, by up to 2.1 Å: in charge +6, +5, +4, +3, +2, +1 and 0, Al131; in charge −2, N251. The energies and levels of such a charge include that rearrangement. With the passivant: In HSE06's charge +6 and +5 the stack has rebonded well beyond the defect, and an atom over 5 Å away has moved by over 1 Å. Its energy and levels include that rearrangement. With the passivant: In HSE06 the far atoms' potential fits the model of charge +6 poorly, so its correction is less sure. ", "HSE06": 1.38, "HISS": 1.86, "TASK": 0.51, "r²SCAN": 0.55}, {"member": "NH", "note": "In HSE06's charge +6 the group has come apart, as H252 has left it. In HSE06's charge +6 the passivant has left the vacancy's neighbours, and bonds only to O83 and O82. The vacancy has itself moved or spread, so that charge's energies and levels include a rearrangement, which the bare defect's may lack. In HSE06's charge +5 the group has come apart, as H252 has left it. In HSE06's charge +5 the passivant has left the vacancy's neighbours, and bonds only to O83 and O82. The vacancy has itself moved or spread, so that charge's energies and levels include a rearrangement, which the bare defect's may lack. In HSE06's charge −2 the group has come apart, as H252 has left it. Bare: In charge +1 the atoms ended in different forms in HSE06 and r²SCAN, so part of their difference is one of structure. With the passivant: In HSE06 these atoms have left their sites in the clean stack, by up to 2.4 Å: in charge +6 and +5, O83 and Al131; in charge +4, +3 and +2, N251 and Al131; in charge +1, 0, −1 and −2, Al131. The energies and levels of such a charge include that rearrangement. With the passivant: In HSE06's charge +6 and +5 the stack has rebonded well beyond the defect, and an atom over 5 Å away has moved by over 1 Å. Its energy and levels include that rearrangement. ", "HSE06": 1.39, "HISS": 1.8, "TASK": 0.86, "r²SCAN": 0.6}, {"member": "S", "note": "In HSE06's charge +6 the passivant has left the vacancy's neighbours, and bonds only to O226, O41 and O118. That charge's energies and levels are those of the open vacancy with the passivant beside it. In HSE06's charge +5 the passivant has left the vacancy's neighbours, and bonds only to O41 and O118. That charge's energies and levels are those of the open vacancy with the passivant beside it. In HSE06's charge +4 the passivant has left the vacancy's neighbours, and bonds only to O41 and O118. That charge's energies and levels are those of the open vacancy with the passivant beside it. Bare: In charge +1 the atoms ended in different forms in HSE06 and r²SCAN, so part of their difference is one of structure. With the passivant: In HSE06 these atoms have left their sites in the clean stack, by up to 2.0 Å: in charge +6, O50, O82 and Al131; in charge +5, +4, +3, +2 and +1, O82 and Al131; in charge 0, Al124, Al131 and Al158. The energies and levels of such a charge include that rearrangement. With the passivant: In HSE06's charge 0 the stack has rebonded well beyond the defect, and an atom over 5 Å away has moved by over 1 Å. Its energy and levels include that rearrangement. ", "HSE06": 1.92, "HISS": 2.42, "TASK": 1.25, "r²SCAN": 1.09}], "agreement": {"margin": 0.05, "HISS against HSE06": {"on_each_member's_sign": {"agree": 3, "disagree": 0}, "on_each_pair's_order": {"agree": 2, "disagree": 0, "too_close_to_tell": 1}, "mean_difference": 0.463, "mean_absolute_difference_as_percent_of_the_mean_size": 29.6, "mean_absolute_difference_in_changes_between_members_as_percent_of_their_mean_size": 16.7}, "TASK against HSE06": {"on_each_member's_sign": {"agree": 3, "disagree": 0}, "on_each_pair's_order": {"agree": 2, "disagree": 0, "too_close_to_tell": 1}, "mean_absolute_difference_as_percent_of_the_mean_size": 44.1, "mean_absolute_difference_in_changes_between_members_as_percent_of_their_mean_size": 63.0}, "r²SCAN against HSE06": {"on_each_member's_sign": {"agree": 3, "disagree": 0}, "on_each_pair's_order": {"agree": 2, "disagree": 0, "too_close_to_tell": 1}, "mean_difference": -0.817, "mean_absolute_difference_as_percent_of_the_mean_size": 52.2, "mean_absolute_difference_in_changes_between_members_as_percent_of_their_mean_size": 7.4}}}, {"quantity": "the level +5/+4 with the passivant, in eV over the valence edge of amorphous HfO₂", "methods_and_checks": ["Plane-wave PAW DFT, with waves that fade out about a cutoff of 510 eV and end at 561, the one k-point (¼, ¼, ¼) and 0.01 eV of Gaussian smearing. The meta-GGA r²SCAN and the screened hybrid HSE06 each relaxed all the atoms, at a fixed lattice. The learned potential PET-MAD proposed the forms. Each defect is in its lowest held charge, and a group such as OH is whole unless a note says otherwise. A layer's band edges are calculated apart, in the same functional on a k-mesh, and lined up by the potential at its inner atoms. They are the bulk material's, and lack a thin layer's confinement, though a monolayer's are those of the lone sheet. A crystal's have r²SCAN's shift from spin–orbit coupling, which nothing else has, and a glass's lie in the tails of its bands. Against 10 measured activation energies of H₂'s reaction with dangling bonds and of the H's loss, with zero-point terms, HSE06 was 0.35 eV off on average (16% of their size). That missed our marks, but beat predicting no change between like cases. The others' mean misses were: HISS 0.36 eV (17%), r²SCAN 0.39 eV (18%). At the Si and Ge of a channel, its barriers counted from H₂ in the gas were on average 0.33 eV too low (21%), and its energies to free an H atom 0.48 eV too high (18%). Some of the measured barriers count from H₂ dissolved in the oxide, which could move that first error by 0.1 eV (6%) either way. Those are all in Si, SiGe, SiC or SiO₂, and no other material's, passivant's or step's energy was checked. r²SCAN's anharmonic X–H stretches were on average 2.6% from 12 measured ones, some of them on free surfaces. That failed our check, as it did no better between like cases than predicting no change. Against 10 measured levels of dangling bonds at Si and SiC under SiO₂, HSE06 was 0.58 eV off on average (28% of the gap). That failed our check, as it did no better between like cases than predicting no change. On Si its +1/0 levels were on average 0.31 eV too low (28%), and its 0/−1 levels 0.13 eV too high (12%). On SiC those of a C adatom over a second-layer C, which may not be the measured centre, were 2.01 eV too high (62%). Against 46 measured levels of main-group defects in bulk crystals, placed in the middle of such stacks' channels, HSE06 gave a value for 43, and was 0.13 eV off on average (7% of the gap). That missed our marks, but beat predicting no change between like cases. Against 24 measured levels of transition metals placed likewise, HSE06 was 0.18 eV off on average (13% of the gap). That passed our check. Against 9 measured levels in insulators, which are less surely assigned, HSE06 gave a value for 7, and was 0.54 eV off on average (8% of the insulator's calculated gap), mostly too low. That missed our marks, but beat predicting no change between like cases. Against 36 measured valence offsets at insulators, HSE06 was 0.73 eV off on average (36% of their size), mostly too low. That missed our marks, but beat predicting no change between like cases. HSE06's isotropic hyperfine couplings were a median of 22% from 9 measured ones. That missed our marks, but beat predicting no change between like cases. For amorphous HfO₂ on amorphous Al₂O₃, the HSE06 barrier for electrons from amorphous HfO₂ into amorphous Al₂O₃, as a mean over its interfaces, is 0.35 eV (126%) under the difference of their measured barriers on Si, and has the opposite sign, so which side's band edge is the higher is probably wrong here."], "members": [{"member": "2 N in place of 2 O beside it", "note": "In HSE06 these two charges are never the lowest together. Bare: In charge +1 the atoms ended in different forms in HSE06 and r²SCAN, so part of their difference is one of structure. With the passivant: In HSE06's charge −2 a neighbouring N has moved into the vacant site and left its own, which makes another defect. So a level between such a charge and another joins two different defects. With the passivant: In HSE06 these atoms have left their sites in the clean stack, by up to 2.1 Å: in charge +6, +5, +4, +3, +2, +1 and 0, Al131; in charge −2, N251. The energies and levels of such a charge include that rearrangement. With the passivant: In HSE06's charge +6 and +5 the stack has rebonded well beyond the defect, and an atom over 5 Å away has moved by over 1 Å. Its energy and levels include that rearrangement. With the passivant: In HSE06 the far atoms' potential fits the model of charge +6 poorly, so its correction is less sure. ", "HSE06": 1.05, "HISS": 1.64}, {"member": "N", "note": "In HSE06's charge +5 the passivated vacancy has moved or spread, by the test that the bare one has. Such a charge's energies and levels include that rearrangement. Bare: In charge +1 the atoms ended in different forms in HSE06 and r²SCAN, so part of their difference is one of structure. With the passivant: In HSE06 these atoms have left their sites in the clean stack, by up to 2.4 Å: in charge +5, N251, Al131 and O244; in charge +4, +3, +2 and +1, N251 and Al131; in charge 0, Al131; in charge −1, Hf13 and Al131. The energies and levels of such a charge include that rearrangement. ", "HSE06": 1.53, "r²SCAN": 0.73}, {"member": "NH", "note": "In HSE06 these two charges are never the lowest together. In HSE06's charge +6 the group has come apart, as H252 has left it. In HSE06's charge +6 the passivant has left the vacancy's neighbours, and bonds only to O83 and O82. The vacancy has itself moved or spread, so that charge's energies and levels include a rearrangement, which the bare defect's may lack. In HSE06's charge +5 the group has come apart, as H252 has left it. In HSE06's charge +5 the passivant has left the vacancy's neighbours, and bonds only to O83 and O82. The vacancy has itself moved or spread, so that charge's energies and levels include a rearrangement, which the bare defect's may lack. In HSE06's charge −2 the group has come apart, as H252 has left it. Bare: In charge +1 the atoms ended in different forms in HSE06 and r²SCAN, so part of their difference is one of structure. With the passivant: In HSE06 these atoms have left their sites in the clean stack, by up to 2.4 Å: in charge +6 and +5, O83 and Al131; in charge +4, +3 and +2, N251 and Al131; in charge +1, 0, −1 and −2, Al131. The energies and levels of such a charge include that rearrangement. With the passivant: In HSE06's charge +6 and +5 the stack has rebonded well beyond the defect, and an atom over 5 Å away has moved by over 1 Å. Its energy and levels include that rearrangement. ", "HSE06": 1.09, "HISS": 1.49, "TASK": 0.68, "r²SCAN": 0.34}, {"member": "S", "note": "In HSE06 these two charges are never the lowest together. In HSE06's charge +6 the passivant has left the vacancy's neighbours, and bonds only to O226, O41 and O118. That charge's energies and levels are those of the open vacancy with the passivant beside it. In HSE06's charge +5 the passivant has left the vacancy's neighbours, and bonds only to O41 and O118. That charge's energies and levels are those of the open vacancy with the passivant beside it. In HSE06's charge +4 the passivant has left the vacancy's neighbours, and bonds only to O41 and O118. That charge's energies and levels are those of the open vacancy with the passivant beside it. Bare: In charge +1 the atoms ended in different forms in HSE06 and r²SCAN, so part of their difference is one of structure. With the passivant: In HSE06 these atoms have left their sites in the clean stack, by up to 2.0 Å: in charge +6, O50, O82 and Al131; in charge +5, +4, +3, +2 and +1, O82 and Al131; in charge 0, Al124, Al131 and Al158. The energies and levels of such a charge include that rearrangement. With the passivant: In HSE06's charge 0 the stack has rebonded well beyond the defect, and an atom over 5 Å away has moved by over 1 Å. Its energy and levels include that rearrangement. ", "HSE06": 1.29, "HISS": 1.75, "TASK": 0.59, "r²SCAN": 0.58}]}, {"quantity": "the level 0/−1 with the passivant, in eV over the valence edge of amorphous HfO₂", "methods_and_checks": ["Plane-wave PAW DFT, with waves that fade out about a cutoff of 510 eV and end at 561, the one k-point (¼, ¼, ¼) and 0.01 eV of Gaussian smearing. The meta-GGA r²SCAN and the screened hybrid HSE06 each relaxed all the atoms, at a fixed lattice. The learned potential PET-MAD proposed the forms. Each defect is in its lowest held charge, and a group such as OH is whole unless a note says otherwise. A layer's band edges are calculated apart, in the same functional on a k-mesh, and lined up by the potential at its inner atoms. They are the bulk material's, and lack a thin layer's confinement, though a monolayer's are those of the lone sheet. A crystal's have r²SCAN's shift from spin–orbit coupling, which nothing else has, and a glass's lie in the tails of its bands. Against 10 measured activation energies of H₂'s reaction with dangling bonds and of the H's loss, with zero-point terms, HSE06 was 0.35 eV off on average (16% of their size). That missed our marks, but beat predicting no change between like cases. The others' mean misses were: HISS 0.36 eV (17%), r²SCAN 0.39 eV (18%). At the Si and Ge of a channel, its barriers counted from H₂ in the gas were on average 0.33 eV too low (21%), and its energies to free an H atom 0.48 eV too high (18%). Some of the measured barriers count from H₂ dissolved in the oxide, which could move that first error by 0.1 eV (6%) either way. Those are all in Si, SiGe, SiC or SiO₂, and no other material's, passivant's or step's energy was checked. r²SCAN's anharmonic X–H stretches were on average 2.6% from 12 measured ones, some of them on free surfaces. That failed our check, as it did no better between like cases than predicting no change. Against 10 measured levels of dangling bonds at Si and SiC under SiO₂, HSE06 was 0.58 eV off on average (28% of the gap). That failed our check, as it did no better between like cases than predicting no change. On Si its +1/0 levels were on average 0.31 eV too low (28%), and its 0/−1 levels 0.13 eV too high (12%). On SiC those of a C adatom over a second-layer C, which may not be the measured centre, were 2.01 eV too high (62%). Against 46 measured levels of main-group defects in bulk crystals, placed in the middle of such stacks' channels, HSE06 gave a value for 43, and was 0.13 eV off on average (7% of the gap). That missed our marks, but beat predicting no change between like cases. Against 24 measured levels of transition metals placed likewise, HSE06 was 0.18 eV off on average (13% of the gap). That passed our check. Against 9 measured levels in insulators, which are less surely assigned, HSE06 gave a value for 7, and was 0.54 eV off on average (8% of the insulator's calculated gap), mostly too low. That missed our marks, but beat predicting no change between like cases. Against 36 measured valence offsets at insulators, HSE06 was 0.73 eV off on average (36% of their size), mostly too low. That missed our marks, but beat predicting no change between like cases. HSE06's isotropic hyperfine couplings were a median of 22% from 9 measured ones. That missed our marks, but beat predicting no change between like cases. For amorphous HfO₂ on amorphous Al₂O₃, the HSE06 barrier for electrons from amorphous HfO₂ into amorphous Al₂O₃, as a mean over its interfaces, is 0.35 eV (126%) under the difference of their measured barriers on Si, and has the opposite sign, so which side's band edge is the higher is probably wrong here."], "members": [{"member": "2 N in place of 2 O beside it", "note": "In HSE06 these two charges are never the lowest together. Bare: In charge +1 the atoms ended in different forms in HSE06 and r²SCAN, so part of their difference is one of structure. With the passivant: In HSE06's charge −2 a neighbouring N has moved into the vacant site and left its own, which makes another defect. So a level between such a charge and another joins two different defects. With the passivant: In HSE06 these atoms have left their sites in the clean stack, by up to 2.1 Å: in charge +6, +5, +4, +3, +2, +1 and 0, Al131; in charge −2, N251. The energies and levels of such a charge include that rearrangement. With the passivant: In HSE06's charge +6 and +5 the stack has rebonded well beyond the defect, and an atom over 5 Å away has moved by over 1 Å. Its energy and levels include that rearrangement. With the passivant: In HSE06 the far atoms' potential fits the model of charge +6 poorly, so its correction is less sure. ", "HSE06": 5.26, "HISS": 5.81, "TASK": 5.24, "r²SCAN": 4.41}, {"member": "H", "note": "In HSE06 these two charges are never the lowest together. In HSE06's charge +3 the passivant has left the vacancy's neighbours, and bonds only to O82. That charge's energies and levels are those of the open vacancy with the passivant beside it. In HSE06's charge +2 the passivant has left the vacancy's neighbours, and bonds only to O82. That charge's energies and levels are those of the open vacancy with the passivant beside it. Bare: In charge +1 the atoms ended in different forms in HSE06 and r²SCAN, so part of their difference is one of structure. With the passivant: In charge +3 the atoms ended in different forms in HSE06 and r²SCAN, so part of their difference is one of structure.", "HSE06": 4.42, "HISS": 5.21, "TASK": 4.12}, {"member": "N", "note": "In HSE06 these two charges are never the lowest together. In HSE06's charge +5 the passivated vacancy has moved or spread, by the test that the bare one has. Such a charge's energies and levels include that rearrangement. Bare: In charge +1 the atoms ended in different forms in HSE06 and r²SCAN, so part of their difference is one of structure. With the passivant: In HSE06 these atoms have left their sites in the clean stack, by up to 2.4 Å: in charge +5, N251, Al131 and O244; in charge +4, +3, +2 and +1, N251 and Al131; in charge 0, Al131; in charge −1, Hf13 and Al131. The energies and levels of such a charge include that rearrangement. ", "HSE06": 2.29, "HISS": 2.95, "TASK": 1.74, "r²SCAN": 1.58}, {"member": "NH", "note": "In HSE06 these two charges are never the lowest together. In HSE06's charge +6 the group has come apart, as H252 has left it. In HSE06's charge +6 the passivant has left the vacancy's neighbours, and bonds only to O83 and O82. The vacancy has itself moved or spread, so that charge's energies and levels include a rearrangement, which the bare defect's may lack. In HSE06's charge +5 the group has come apart, as H252 has left it. In HSE06's charge +5 the passivant has left the vacancy's neighbours, and bonds only to O83 and O82. The vacancy has itself moved or spread, so that charge's energies and levels include a rearrangement, which the bare defect's may lack. In HSE06's charge −2 the group has come apart, as H252 has left it. Bare: In charge +1 the atoms ended in different forms in HSE06 and r²SCAN, so part of their difference is one of structure. With the passivant: In HSE06 these atoms have left their sites in the clean stack, by up to 2.4 Å: in charge +6 and +5, O83 and Al131; in charge +4, +3 and +2, N251 and Al131; in charge +1, 0, −1 and −2, Al131. The energies and levels of such a charge include that rearrangement. With the passivant: In HSE06's charge +6 and +5 the stack has rebonded well beyond the defect, and an atom over 5 Å away has moved by over 1 Å. Its energy and levels include that rearrangement. ", "HSE06": 5.58, "HISS": 6.35, "TASK": 5.14, "r²SCAN": 4.7}], "agreement": {"margin": 0.05, "HISS against HSE06": {"on_each_member's_sign": {"agree": 4, "disagree": 0}, "on_each_pair's_order": {"agree": 6, "disagree": 0}, "mean_difference": 0.692, "mean_absolute_difference_as_percent_of_the_mean_size": 15.8, "mean_absolute_difference_in_changes_between_members_as_percent_of_their_mean_size": 7.7}, "TASK against HSE06": {"on_each_member's_sign": {"agree": 4, "disagree": 0}, "on_each_pair's_order": {"agree": 5, "disagree": 1}, "mean_difference": -0.327, "mean_absolute_difference_as_percent_of_the_mean_size": 7.5, "mean_absolute_difference_in_changes_between_members_as_percent_of_their_mean_size": 16.2}, "r²SCAN against HSE06": {"on_each_member's_sign": {"agree": 3, "disagree": 0}, "on_each_pair's_order": {"agree": 3, "disagree": 0}, "mean_difference": -0.813, "mean_absolute_difference_as_percent_of_the_mean_size": 18.6, "mean_absolute_difference_in_changes_between_members_as_percent_of_their_mean_size": 5.2}}}, {"quantity": "the level 0/−2 with the passivant, in eV over the valence edge of amorphous HfO₂", "methods_and_checks": ["Plane-wave PAW DFT, with waves that fade out about a cutoff of 510 eV and end at 561, the one k-point (¼, ¼, ¼) and 0.01 eV of Gaussian smearing. The meta-GGA r²SCAN and the screened hybrid HSE06 each relaxed all the atoms, at a fixed lattice. The learned potential PET-MAD proposed the forms. Each defect is in its lowest held charge, and a group such as OH is whole unless a note says otherwise. A layer's band edges are calculated apart, in the same functional on a k-mesh, and lined up by the potential at its inner atoms. They are the bulk material's, and lack a thin layer's confinement, though a monolayer's are those of the lone sheet. A crystal's have r²SCAN's shift from spin–orbit coupling, which nothing else has, and a glass's lie in the tails of its bands. Against 10 measured activation energies of H₂'s reaction with dangling bonds and of the H's loss, with zero-point terms, HSE06 was 0.35 eV off on average (16% of their size). That missed our marks, but beat predicting no change between like cases. The others' mean misses were: HISS 0.36 eV (17%), r²SCAN 0.39 eV (18%). At the Si and Ge of a channel, its barriers counted from H₂ in the gas were on average 0.33 eV too low (21%), and its energies to free an H atom 0.48 eV too high (18%). Some of the measured barriers count from H₂ dissolved in the oxide, which could move that first error by 0.1 eV (6%) either way. Those are all in Si, SiGe, SiC or SiO₂, and no other material's, passivant's or step's energy was checked. r²SCAN's anharmonic X–H stretches were on average 2.6% from 12 measured ones, some of them on free surfaces. That failed our check, as it did no better between like cases than predicting no change. Against 10 measured levels of dangling bonds at Si and SiC under SiO₂, HSE06 was 0.58 eV off on average (28% of the gap). That failed our check, as it did no better between like cases than predicting no change. On Si its +1/0 levels were on average 0.31 eV too low (28%), and its 0/−1 levels 0.13 eV too high (12%). On SiC those of a C adatom over a second-layer C, which may not be the measured centre, were 2.01 eV too high (62%). Against 46 measured levels of main-group defects in bulk crystals, placed in the middle of such stacks' channels, HSE06 gave a value for 43, and was 0.13 eV off on average (7% of the gap). That missed our marks, but beat predicting no change between like cases. Against 24 measured levels of transition metals placed likewise, HSE06 was 0.18 eV off on average (13% of the gap). That passed our check. Against 9 measured levels in insulators, which are less surely assigned, HSE06 gave a value for 7, and was 0.54 eV off on average (8% of the insulator's calculated gap), mostly too low. That missed our marks, but beat predicting no change between like cases. Against 36 measured valence offsets at insulators, HSE06 was 0.73 eV off on average (36% of their size), mostly too low. That missed our marks, but beat predicting no change between like cases. HSE06's isotropic hyperfine couplings were a median of 22% from 9 measured ones. That missed our marks, but beat predicting no change between like cases. For amorphous HfO₂ on amorphous Al₂O₃, the HSE06 barrier for electrons from amorphous HfO₂ into amorphous Al₂O₃, as a mean over its interfaces, is 0.35 eV (126%) under the difference of their measured barriers on Si, and has the opposite sign, so which side's band edge is the higher is probably wrong here."], "members": [{"member": "2 N in place of 2 O beside it", "note": "Bare: In charge +1 the atoms ended in different forms in HSE06 and r²SCAN, so part of their difference is one of structure. With the passivant: In HSE06's charge −2 a neighbouring N has moved into the vacant site and left its own, which makes another defect. So a level between such a charge and another joins two different defects. With the passivant: In HSE06 these atoms have left their sites in the clean stack, by up to 2.1 Å: in charge +6, +5, +4, +3, +2, +1 and 0, Al131; in charge −2, N251. The energies and levels of such a charge include that rearrangement. With the passivant: In HSE06's charge +6 and +5 the stack has rebonded well beyond the defect, and an atom over 5 Å away has moved by over 1 Å. Its energy and levels include that rearrangement. With the passivant: In HSE06 the far atoms' potential fits the model of charge +6 poorly, so its correction is less sure. ", "HSE06": 4.72, "HISS": 5.42, "TASK": 4.23, "r²SCAN": 3.93}, {"member": "NH", "note": "In HSE06's charge +6 the group has come apart, as H252 has left it. In HSE06's charge +6 the passivant has left the vacancy's neighbours, and bonds only to O83 and O82. The vacancy has itself moved or spread, so that charge's energies and levels include a rearrangement, which the bare defect's may lack. In HSE06's charge +5 the group has come apart, as H252 has left it. In HSE06's charge +5 the passivant has left the vacancy's neighbours, and bonds only to O83 and O82. The vacancy has itself moved or spread, so that charge's energies and levels include a rearrangement, which the bare defect's may lack. In HSE06's charge −2 the group has come apart, as H252 has left it. Bare: In charge +1 the atoms ended in different forms in HSE06 and r²SCAN, so part of their difference is one of structure. With the passivant: In HSE06 these atoms have left their sites in the clean stack, by up to 2.4 Å: in charge +6 and +5, O83 and Al131; in charge +4, +3 and +2, N251 and Al131; in charge +1, 0, −1 and −2, Al131. The energies and levels of such a charge include that rearrangement. With the passivant: In HSE06's charge +6 and +5 the stack has rebonded well beyond the defect, and an atom over 5 Å away has moved by over 1 Å. Its energy and levels include that rearrangement. ", "HSE06": 3.97, "HISS": 4.6, "TASK": 3.44, "r²SCAN": 3.14}], "agreement": {"margin": 0.05, "HISS against HSE06": {"on_each_member's_sign": {"agree": 2, "disagree": 0}, "on_each_pair's_order": {"agree": 1, "disagree": 0}, "mean_difference": 0.665, "mean_absolute_difference_as_percent_of_the_mean_size": 15.3, "mean_absolute_difference_in_changes_between_members_as_percent_of_their_mean_size": 9.3}, "TASK against HSE06": {"on_each_member's_sign": {"agree": 2, "disagree": 0}, "on_each_pair's_order": {"agree": 1, "disagree": 0}, "mean_difference": -0.51, "mean_absolute_difference_as_percent_of_the_mean_size": 11.7, "mean_absolute_difference_in_changes_between_members_as_percent_of_their_mean_size": 5.3}, "r²SCAN against HSE06": {"on_each_member's_sign": {"agree": 2, "disagree": 0}, "on_each_pair's_order": {"agree": 1, "disagree": 0}, "mean_difference": -0.81, "mean_absolute_difference_as_percent_of_the_mean_size": 18.6, "mean_absolute_difference_in_changes_between_members_as_percent_of_their_mean_size": 5.3}}}, {"quantity": "the level −1/−2 with the passivant, in eV over the valence edge of amorphous HfO₂", "methods_and_checks": ["Plane-wave PAW DFT, with waves that fade out about a cutoff of 510 eV and end at 561, the one k-point (¼, ¼, ¼) and 0.01 eV of Gaussian smearing. The meta-GGA r²SCAN and the screened hybrid HSE06 each relaxed all the atoms, at a fixed lattice. The learned potential PET-MAD proposed the forms. Each defect is in its lowest held charge, and a group such as OH is whole unless a note says otherwise. A layer's band edges are calculated apart, in the same functional on a k-mesh, and lined up by the potential at its inner atoms. They are the bulk material's, and lack a thin layer's confinement, though a monolayer's are those of the lone sheet. A crystal's have r²SCAN's shift from spin–orbit coupling, which nothing else has, and a glass's lie in the tails of its bands. Against 10 measured activation energies of H₂'s reaction with dangling bonds and of the H's loss, with zero-point terms, HSE06 was 0.35 eV off on average (16% of their size). That missed our marks, but beat predicting no change between like cases. The others' mean misses were: HISS 0.36 eV (17%), r²SCAN 0.39 eV (18%). At the Si and Ge of a channel, its barriers counted from H₂ in the gas were on average 0.33 eV too low (21%), and its energies to free an H atom 0.48 eV too high (18%). Some of the measured barriers count from H₂ dissolved in the oxide, which could move that first error by 0.1 eV (6%) either way. Those are all in Si, SiGe, SiC or SiO₂, and no other material's, passivant's or step's energy was checked. r²SCAN's anharmonic X–H stretches were on average 2.6% from 12 measured ones, some of them on free surfaces. That failed our check, as it did no better between like cases than predicting no change. Against 10 measured levels of dangling bonds at Si and SiC under SiO₂, HSE06 was 0.58 eV off on average (28% of the gap). That failed our check, as it did no better between like cases than predicting no change. On Si its +1/0 levels were on average 0.31 eV too low (28%), and its 0/−1 levels 0.13 eV too high (12%). On SiC those of a C adatom over a second-layer C, which may not be the measured centre, were 2.01 eV too high (62%). Against 46 measured levels of main-group defects in bulk crystals, placed in the middle of such stacks' channels, HSE06 gave a value for 43, and was 0.13 eV off on average (7% of the gap). That missed our marks, but beat predicting no change between like cases. Against 24 measured levels of transition metals placed likewise, HSE06 was 0.18 eV off on average (13% of the gap). That passed our check. Against 9 measured levels in insulators, which are less surely assigned, HSE06 gave a value for 7, and was 0.54 eV off on average (8% of the insulator's calculated gap), mostly too low. That missed our marks, but beat predicting no change between like cases. Against 36 measured valence offsets at insulators, HSE06 was 0.73 eV off on average (36% of their size), mostly too low. That missed our marks, but beat predicting no change between like cases. HSE06's isotropic hyperfine couplings were a median of 22% from 9 measured ones. That missed our marks, but beat predicting no change between like cases. For amorphous HfO₂ on amorphous Al₂O₃, the HSE06 barrier for electrons from amorphous HfO₂ into amorphous Al₂O₃, as a mean over its interfaces, is 0.35 eV (126%) under the difference of their measured barriers on Si, and has the opposite sign, so which side's band edge is the higher is probably wrong here."], "members": [{"member": "2 N in place of 2 O beside it", "note": "In HSE06 these two charges are never the lowest together. Bare: In charge +1 the atoms ended in different forms in HSE06 and r²SCAN, so part of their difference is one of structure. With the passivant: In HSE06's charge −2 a neighbouring N has moved into the vacant site and left its own, which makes another defect. So a level between such a charge and another joins two different defects. With the passivant: In HSE06 these atoms have left their sites in the clean stack, by up to 2.1 Å: in charge +6, +5, +4, +3, +2, +1 and 0, Al131; in charge −2, N251. The energies and levels of such a charge include that rearrangement. With the passivant: In HSE06's charge +6 and +5 the stack has rebonded well beyond the defect, and an atom over 5 Å away has moved by over 1 Å. Its energy and levels include that rearrangement. With the passivant: In HSE06 the far atoms' potential fits the model of charge +6 poorly, so its correction is less sure. ", "HSE06": 4.19, "HISS": 5.02, "TASK": 3.21, "r²SCAN": 3.46}, {"member": "NH", "note": "In HSE06 these two charges are never the lowest together. In HSE06's charge +6 the group has come apart, as H252 has left it. In HSE06's charge +6 the passivant has left the vacancy's neighbours, and bonds only to O83 and O82. The vacancy has itself moved or spread, so that charge's energies and levels include a rearrangement, which the bare defect's may lack. In HSE06's charge +5 the group has come apart, as H252 has left it. In HSE06's charge +5 the passivant has left the vacancy's neighbours, and bonds only to O83 and O82. The vacancy has itself moved or spread, so that charge's energies and levels include a rearrangement, which the bare defect's may lack. In HSE06's charge −2 the group has come apart, as H252 has left it. Bare: In charge +1 the atoms ended in different forms in HSE06 and r²SCAN, so part of their difference is one of structure. With the passivant: In HSE06 these atoms have left their sites in the clean stack, by up to 2.4 Å: in charge +6 and +5, O83 and Al131; in charge +4, +3 and +2, N251 and Al131; in charge +1, 0, −1 and −2, Al131. The energies and levels of such a charge include that rearrangement. With the passivant: In HSE06's charge +6 and +5 the stack has rebonded well beyond the defect, and an atom over 5 Å away has moved by over 1 Å. Its energy and levels include that rearrangement. ", "HSE06": 2.37, "HISS": 2.86, "TASK": 1.73, "r²SCAN": 1.59}], "agreement": {"margin": 0.05, "HISS against HSE06": {"on_each_member's_sign": {"agree": 2, "disagree": 0}, "on_each_pair's_order": {"agree": 1, "disagree": 0}, "mean_difference": 0.66, "mean_absolute_difference_as_percent_of_the_mean_size": 20.1, "mean_absolute_difference_in_changes_between_members_as_percent_of_their_mean_size": 18.7}, "TASK against HSE06": {"on_each_member's_sign": {"agree": 2, "disagree": 0}, "on_each_pair's_order": {"agree": 1, "disagree": 0}, "mean_difference": -0.81, "mean_absolute_difference_as_percent_of_the_mean_size": 24.7, "mean_absolute_difference_in_changes_between_members_as_percent_of_their_mean_size": 18.7}, "r²SCAN against HSE06": {"on_each_member's_sign": {"agree": 2, "disagree": 0}, "on_each_pair's_order": {"agree": 1, "disagree": 0}, "mean_difference": -0.755, "mean_absolute_difference_as_percent_of_the_mean_size": 23.0, "mean_absolute_difference_in_changes_between_members_as_percent_of_their_mean_size": 2.7}}}, {"quantity": "the level +3/+1 with the passivant, in eV over the valence edge of amorphous HfO₂", "methods_and_checks": ["Plane-wave PAW DFT, with waves that fade out about a cutoff of 510 eV and end at 561, the one k-point (¼, ¼, ¼) and 0.01 eV of Gaussian smearing. The meta-GGA r²SCAN and the screened hybrid HSE06 each relaxed all the atoms, at a fixed lattice. The learned potential PET-MAD proposed the forms. Each defect is in its lowest held charge, and a group such as OH is whole unless a note says otherwise. A layer's band edges are calculated apart, in the same functional on a k-mesh, and lined up by the potential at its inner atoms. They are the bulk material's, and lack a thin layer's confinement, though a monolayer's are those of the lone sheet. A crystal's have r²SCAN's shift from spin–orbit coupling, which nothing else has, and a glass's lie in the tails of its bands. Against 10 measured activation energies of H₂'s reaction with dangling bonds and of the H's loss, with zero-point terms, HSE06 was 0.35 eV off on average (16% of their size). That missed our marks, but beat predicting no change between like cases. The others' mean misses were: HISS 0.36 eV (17%), r²SCAN 0.39 eV (18%). At the Si and Ge of a channel, its barriers counted from H₂ in the gas were on average 0.33 eV too low (21%), and its energies to free an H atom 0.48 eV too high (18%). Some of the measured barriers count from H₂ dissolved in the oxide, which could move that first error by 0.1 eV (6%) either way. Those are all in Si, SiGe, SiC or SiO₂, and no other material's, passivant's or step's energy was checked. r²SCAN's anharmonic X–H stretches were on average 2.6% from 12 measured ones, some of them on free surfaces. That failed our check, as it did no better between like cases than predicting no change. Against 10 measured levels of dangling bonds at Si and SiC under SiO₂, HSE06 was 0.58 eV off on average (28% of the gap). That failed our check, as it did no better between like cases than predicting no change. On Si its +1/0 levels were on average 0.31 eV too low (28%), and its 0/−1 levels 0.13 eV too high (12%). On SiC those of a C adatom over a second-layer C, which may not be the measured centre, were 2.01 eV too high (62%). Against 46 measured levels of main-group defects in bulk crystals, placed in the middle of such stacks' channels, HSE06 gave a value for 43, and was 0.13 eV off on average (7% of the gap). That missed our marks, but beat predicting no change between like cases. Against 24 measured levels of transition metals placed likewise, HSE06 was 0.18 eV off on average (13% of the gap). That passed our check. Against 9 measured levels in insulators, which are less surely assigned, HSE06 gave a value for 7, and was 0.54 eV off on average (8% of the insulator's calculated gap), mostly too low. That missed our marks, but beat predicting no change between like cases. Against 36 measured valence offsets at insulators, HSE06 was 0.73 eV off on average (36% of their size), mostly too low. That missed our marks, but beat predicting no change between like cases. HSE06's isotropic hyperfine couplings were a median of 22% from 9 measured ones. That missed our marks, but beat predicting no change between like cases. For amorphous HfO₂ on amorphous Al₂O₃, the HSE06 barrier for electrons from amorphous HfO₂ into amorphous Al₂O₃, as a mean over its interfaces, is 0.35 eV (126%) under the difference of their measured barriers on Si, and has the opposite sign, so which side's band edge is the higher is probably wrong here."], "members": [{"member": "Cl", "note": "In HSE06's charge +3 the passivant has left the vacancy's neighbours, and bonds only to O82. That charge's energies and levels are those of the open vacancy with the passivant beside it. Bare: In charge +1 the atoms ended in different forms in HSE06 and r²SCAN, so part of their difference is one of structure. With the passivant: In HSE06 these atoms have left their sites in the clean stack, by up to 2.4 Å: in charge +3, Al131; in charge +2 and +1, Cl251, O82 and Al131. The energies and levels of such a charge include that rearrangement. ", "HSE06": 1.28, "TASK": 0.54, "r²SCAN": 0.49}, {"member": "H", "note": "In HSE06's charge +3 the passivant has left the vacancy's neighbours, and bonds only to O82. That charge's energies and levels are those of the open vacancy with the passivant beside it. In HSE06's charge +2 the passivant has left the vacancy's neighbours, and bonds only to O82. That charge's energies and levels are those of the open vacancy with the passivant beside it. Bare: In charge +1 the atoms ended in different forms in HSE06 and r²SCAN, so part of their difference is one of structure. With the passivant: In charge +3 the atoms ended in different forms in HSE06 and r²SCAN, so part of their difference is one of structure.", "HSE06": 3.49, "HISS": 4.05, "TASK": 2.82, "r²SCAN": 2.62}]}, {"quantity": "the level +1/−1 with the passivant, in eV over the valence edge of amorphous HfO₂", "methods_and_checks": ["Plane-wave PAW DFT, with waves that fade out about a cutoff of 510 eV and end at 561, the one k-point (¼, ¼, ¼) and 0.01 eV of Gaussian smearing. The meta-GGA r²SCAN and the screened hybrid HSE06 each relaxed all the atoms, at a fixed lattice. The learned potential PET-MAD proposed the forms. Each defect is in its lowest held charge, and a group such as OH is whole unless a note says otherwise. A layer's band edges are calculated apart, in the same functional on a k-mesh, and lined up by the potential at its inner atoms. They are the bulk material's, and lack a thin layer's confinement, though a monolayer's are those of the lone sheet. A crystal's have r²SCAN's shift from spin–orbit coupling, which nothing else has, and a glass's lie in the tails of its bands. Against 10 measured activation energies of H₂'s reaction with dangling bonds and of the H's loss, with zero-point terms, HSE06 was 0.35 eV off on average (16% of their size). That missed our marks, but beat predicting no change between like cases. The others' mean misses were: HISS 0.36 eV (17%), r²SCAN 0.39 eV (18%). At the Si and Ge of a channel, its barriers counted from H₂ in the gas were on average 0.33 eV too low (21%), and its energies to free an H atom 0.48 eV too high (18%). Some of the measured barriers count from H₂ dissolved in the oxide, which could move that first error by 0.1 eV (6%) either way. Those are all in Si, SiGe, SiC or SiO₂, and no other material's, passivant's or step's energy was checked. r²SCAN's anharmonic X–H stretches were on average 2.6% from 12 measured ones, some of them on free surfaces. That failed our check, as it did no better between like cases than predicting no change. Against 10 measured levels of dangling bonds at Si and SiC under SiO₂, HSE06 was 0.58 eV off on average (28% of the gap). That failed our check, as it did no better between like cases than predicting no change. On Si its +1/0 levels were on average 0.31 eV too low (28%), and its 0/−1 levels 0.13 eV too high (12%). On SiC those of a C adatom over a second-layer C, which may not be the measured centre, were 2.01 eV too high (62%). Against 46 measured levels of main-group defects in bulk crystals, placed in the middle of such stacks' channels, HSE06 gave a value for 43, and was 0.13 eV off on average (7% of the gap). That missed our marks, but beat predicting no change between like cases. Against 24 measured levels of transition metals placed likewise, HSE06 was 0.18 eV off on average (13% of the gap). That passed our check. Against 9 measured levels in insulators, which are less surely assigned, HSE06 gave a value for 7, and was 0.54 eV off on average (8% of the insulator's calculated gap), mostly too low. That missed our marks, but beat predicting no change between like cases. Against 36 measured valence offsets at insulators, HSE06 was 0.73 eV off on average (36% of their size), mostly too low. That missed our marks, but beat predicting no change between like cases. HSE06's isotropic hyperfine couplings were a median of 22% from 9 measured ones. That missed our marks, but beat predicting no change between like cases. For amorphous HfO₂ on amorphous Al₂O₃, the HSE06 barrier for electrons from amorphous HfO₂ into amorphous Al₂O₃, as a mean over its interfaces, is 0.35 eV (126%) under the difference of their measured barriers on Si, and has the opposite sign, so which side's band edge is the higher is probably wrong here."], "members": [{"member": "H", "note": "In HSE06's charge +3 the passivant has left the vacancy's neighbours, and bonds only to O82. That charge's energies and levels are those of the open vacancy with the passivant beside it. In HSE06's charge +2 the passivant has left the vacancy's neighbours, and bonds only to O82. That charge's energies and levels are those of the open vacancy with the passivant beside it. Bare: In charge +1 the atoms ended in different forms in HSE06 and r²SCAN, so part of their difference is one of structure. With the passivant: In charge +3 the atoms ended in different forms in HSE06 and r²SCAN, so part of their difference is one of structure.", "HSE06": 5.04, "HISS": 5.81, "TASK": 4.66}, {"member": "N", "note": "In HSE06's charge +5 the passivated vacancy has moved or spread, by the test that the bare one has. Such a charge's energies and levels include that rearrangement. Bare: In charge +1 the atoms ended in different forms in HSE06 and r²SCAN, so part of their difference is one of structure. With the passivant: In HSE06 these atoms have left their sites in the clean stack, by up to 2.4 Å: in charge +5, N251, Al131 and O244; in charge +4, +3, +2 and +1, N251 and Al131; in charge 0, Al131; in charge −1, Hf13 and Al131. The energies and levels of such a charge include that rearrangement. ", "HSE06": 2.47, "HISS": 3.12, "TASK": 1.23, "r²SCAN": 1.54}], "agreement": {"margin": 0.05, "HISS against HSE06": {"on_each_member's_sign": {"agree": 2, "disagree": 0}, "on_each_pair's_order": {"agree": 1, "disagree": 0}, "mean_difference": 0.71, "mean_absolute_difference_as_percent_of_the_mean_size": 18.9, "mean_absolute_difference_in_changes_between_members_as_percent_of_their_mean_size": 4.7}, "TASK against HSE06": {"on_each_member's_sign": {"agree": 2, "disagree": 0}, "on_each_pair's_order": {"agree": 1, "disagree": 0}, "mean_difference": -0.81, "mean_absolute_difference_as_percent_of_the_mean_size": 21.6, "mean_absolute_difference_in_changes_between_members_as_percent_of_their_mean_size": 33.5}}}]}